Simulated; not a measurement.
{"series": "XPS shifts: added H atoms in amorphous In–Ga–Zn oxide (In:Ga:Zn = 3:1:2)", "what_changes": "the site", "about": "These values are gathered from the members' own records, and the series may have further members that aren't given here. A pair of members is compared in the methods that have both. The methods disagree on it if two put it in opposite orders, each by more than any stated margin, and it's otherwise too close to tell if one is within that margin. Signs are counted likewise. A percentage is null where the mean size is within the margin. Agreement between methods doesn't show that they're right.", "quantities": [{"quantity": "the change from the perfect film in the mean initial-state shift of the O within 4 Å of the defect at charge −1, in eV", "methods_and_checks": ["Plane-wave PAW DFT in VASP 6.6.1, with the potentials In_d, Ga_d_GW, Zn, O and H, at 450 eV, in a periodic amorphous cell of about 72 metal atoms, made self-consistent at the one k-point (¼, ¼, ¼). Each run begins with a rough one in PBEsol, which in a charged cell gives a BRMIX warning, as it starts from neutral atoms. Every run is a single point at a structure that r²SCAN relaxed in our DFT code, in a cell that a learned potential had quenched. A defect's structure is a minimum from a search about one site. It needn't be the lowest there, nor its charge the stable one. The cell has one defect for about 100 O, and a uniform background cancels any charge. Its O are matched to the perfect film's by the least movement, which also names any vacant site, and a distance from the defect is from the nearest of that site and its H. r²SCAN and LAK are meta-GGAs, and HSE06 is a screened hybrid. A shift is a core electron's binding energy, as XPS sees it, less its element's mean in the perfect cell. An initial-state shift has no hole, and is that of the depth of r²SCAN's 1s level, for the metals too. A shift with the hole comes from the cost in total energy of taking an electron from one atom's O 1s, In 3d, Ga 2p or Zn 2p shell and out of the cell, while the valence electrons relax, without spin, and the atoms and the other core electrons are held. That cost less the 1s level's depth is set against its mean over eight O, or two atoms of that metal, drawn at random from the perfect cell, and the difference is added to the initial-state shift. A defect's cell is aligned with the perfect one on the levels of the half of the atoms that lie furthest from the defect. The atoms described are any hydroxyl's O, the nearest metal to any H on metal and, where electrons are trapped, the nearby metal or pair of metals whose spheres gain most s electrons in r²SCAN. Beside an H, those must also match the metals that hold the electrons in our DFT code. If that leaves no O or no metal, the most changed one is added, which is that within 4 Å whose 1s level the defect moves most, up or down. In, Ga and Zn count as bonded to O within 2.65, 2.35 and 2.5 Å, and to H within 2.45, 2.2 and 2.25, and H to O within 1.3. An initial-state shift can have the wrong sign beside a defect: in our first 450 or so defects, r²SCAN's hole added 0.4 to 1.0 eV at a hydroxyl, and took 0.3 to 1.0 eV from a metal with trapped electrons, 0.2 ± 0.1 from a hydride's metal and 0.1 ± 0.2 from an O beside a vacancy. Beside a charged defect that was alone, with no free carriers, the shifts would be roughly 0.2 eV higher for each positive charge and lower for each negative one, which can be 100% of them, and that isn't added. The few drawn atoms leave the zero of the shifts with a hole unsure by about 0.04 eV, or 8% of a shift of 0.5 eV. In five defects' cells, a cutoff of 600 eV or four k-points moved r²SCAN's shifts by at most 0.01 eV, or 2% of their mean size. Between gases, such shifts were within about 5% of those of PySCF with all electrons, though each metal had only two or three gases. No larger cell was tried, and no second code has repeated a film. Against hydroxyls' measured O 1s shifts in eight crystalline hydroxides and oxyhydroxides, r²SCAN's were 14% (0.16 eV) off on average, mostly too small, which passes our bar of 25%. LAK's and HSE06's were 12% off. In amorphous InGaZnO₄, ZnGa₂O₄ and ZnAl₂O₄, seven separations of O 1s from a metal's line, less the same in that metal's own oxide, were 92% (0.23 eV) off in r²SCAN, which misses that bar, though the sources themselves scatter by 0.1 to 0.3 eV. The shifts of metal–metal bonds in GaSe and InSe had the right sign and were 33% too small, but are too few for a test. No shift at a vacancy or a hydride was checked."], "members": [{"member": "cell 1, site 101", "note": "Its form is of a sort that usually isn't the lowest at this charge.", "r²SCAN": -0.03}, {"member": "cell 1, site 120", "note": "Its form is of a sort that usually isn't the lowest at this charge.", "r²SCAN": -0.18}, {"member": "cell 1, site 154", "note": "Its form is of a sort that usually isn't the lowest at this charge.", "r²SCAN": -0.23}, {"member": "cell 1, site 99", "note": "Its form leaves a lasting rearrangement of the film. Its form is of a sort that usually isn't the lowest at this charge.", "r²SCAN": 0.01}, {"member": "cell 2, site 140", "note": "Its form leaves a lasting rearrangement of the film. Its form is of a sort that usually isn't the lowest at this charge.", "r²SCAN": -0.05}, {"member": "cell 2, site 143", "note": "Its form leaves a lasting rearrangement of the film. Its form is of a sort that usually isn't the lowest at this charge."}, {"member": "cell 2, site 145", "note": "Its form leaves a lasting rearrangement of the film. Its form is of a sort that usually isn't the lowest at this charge. Its form relaxes to another structure in HSE06.", "r²SCAN": -0.15}, {"member": "cell 2, site 148", "note": "Its form leaves a lasting rearrangement of the film. Its form is of a sort that usually isn't the lowest at this charge.", "r²SCAN": 0.0}, {"member": "cell 3, site 132", "note": "Its form leaves a lasting rearrangement of the film. Its form is of a sort that usually isn't the lowest at this charge.", "r²SCAN": -0.13}, {"member": "cell 3, site 135", "note": "Its form is of a sort that usually isn't the lowest at this charge.", "r²SCAN": -0.13}, {"member": "cell 3, site 78", "note": "Its form is of a sort that usually isn't the lowest at this charge.", "r²SCAN": -0.26}, {"member": "cell 3, site 82", "note": "Its form is of a sort that usually isn't the lowest at this charge. Its form relaxes to another structure in HSE06."}, {"member": "cell 4, site 103", "note": "Its form is of a sort that usually isn't the lowest at this charge."}, {"member": "cell 4, site 139", "note": "Its form is of a sort that usually isn't the lowest at this charge.", "r²SCAN": -0.15}, {"member": "cell 4, site 155", "note": "Its form is of a sort that usually isn't the lowest at this charge.", "r²SCAN": -0.08}, {"member": "cell 4, site 73", "note": "Its form is of a sort that usually isn't the lowest at this charge.", "r²SCAN": -0.1}, {"member": "cell 5, site 165", "note": "Its form is of a sort that usually isn't the lowest at this charge.", "r²SCAN": 0.0}, {"member": "cell 5, site 79", "note": "Its form is of a sort that usually isn't the lowest at this charge."}, {"member": "cell 5, site 82", "note": "Its form is of a sort that usually isn't the lowest at this charge.", "r²SCAN": 0.0}, {"member": "cell 5, site 86", "note": "Its form is of a sort that usually isn't the lowest at this charge.", "r²SCAN": -0.1}, {"member": "cell 6, site 148", "note": "Its form is of a sort that usually isn't the lowest at this charge.", "r²SCAN": -0.1}, {"member": "cell 6, site 90", "note": "Its form leaves a lasting rearrangement of the film. Its form is of a sort that usually isn't the lowest at this charge.", "r²SCAN": -0.04}, {"member": "cell 6, site 94", "note": "Its form is of a sort that usually isn't the lowest at this charge.", "r²SCAN": -0.09}, {"member": "cell 6, site 99", "note": "Its form is of a sort that usually isn't the lowest at this charge.", "r²SCAN": -0.19}, {"member": "cell 7, site 103", "note": "Its form is of a sort that usually isn't the lowest at this charge.", "r²SCAN": -0.01}, {"member": "cell 7, site 112", "note": "Its form is of a sort that usually isn't the lowest at this charge.", "r²SCAN": -0.05}, {"member": "cell 7, site 147", "note": "Its form is of a sort that usually isn't the lowest at this charge."}, {"member": "cell 7, site 76", "note": "Its form leaves a lasting rearrangement of the film. Its form is of a sort that usually isn't the lowest at this charge."}]}, {"quantity": "the change from the perfect film in the number of the cell's O with an initial-state shift of over +0.8 eV at charge −1", "methods_and_checks": ["Plane-wave PAW DFT in VASP 6.6.1, with the potentials In_d, Ga_d_GW, Zn, O and H, at 450 eV, in a periodic amorphous cell of about 72 metal atoms, made self-consistent at the one k-point (¼, ¼, ¼). Each run begins with a rough one in PBEsol, which in a charged cell gives a BRMIX warning, as it starts from neutral atoms. Every run is a single point at a structure that r²SCAN relaxed in our DFT code, in a cell that a learned potential had quenched. A defect's structure is a minimum from a search about one site. It needn't be the lowest there, nor its charge the stable one. The cell has one defect for about 100 O, and a uniform background cancels any charge. Its O are matched to the perfect film's by the least movement, which also names any vacant site, and a distance from the defect is from the nearest of that site and its H. r²SCAN and LAK are meta-GGAs, and HSE06 is a screened hybrid. A shift is a core electron's binding energy, as XPS sees it, less its element's mean in the perfect cell. An initial-state shift has no hole, and is that of the depth of r²SCAN's 1s level, for the metals too. A shift with the hole comes from the cost in total energy of taking an electron from one atom's O 1s, In 3d, Ga 2p or Zn 2p shell and out of the cell, while the valence electrons relax, without spin, and the atoms and the other core electrons are held. That cost less the 1s level's depth is set against its mean over eight O, or two atoms of that metal, drawn at random from the perfect cell, and the difference is added to the initial-state shift. A defect's cell is aligned with the perfect one on the levels of the half of the atoms that lie furthest from the defect. The atoms described are any hydroxyl's O, the nearest metal to any H on metal and, where electrons are trapped, the nearby metal or pair of metals whose spheres gain most s electrons in r²SCAN. Beside an H, those must also match the metals that hold the electrons in our DFT code. If that leaves no O or no metal, the most changed one is added, which is that within 4 Å whose 1s level the defect moves most, up or down. In, Ga and Zn count as bonded to O within 2.65, 2.35 and 2.5 Å, and to H within 2.45, 2.2 and 2.25, and H to O within 1.3. An initial-state shift can have the wrong sign beside a defect: in our first 450 or so defects, r²SCAN's hole added 0.4 to 1.0 eV at a hydroxyl, and took 0.3 to 1.0 eV from a metal with trapped electrons, 0.2 ± 0.1 from a hydride's metal and 0.1 ± 0.2 from an O beside a vacancy. Beside a charged defect that was alone, with no free carriers, the shifts would be roughly 0.2 eV higher for each positive charge and lower for each negative one, which can be 100% of them, and that isn't added. The few drawn atoms leave the zero of the shifts with a hole unsure by about 0.04 eV, or 8% of a shift of 0.5 eV. In five defects' cells, a cutoff of 600 eV or four k-points moved r²SCAN's shifts by at most 0.01 eV, or 2% of their mean size. Between gases, such shifts were within about 5% of those of PySCF with all electrons, though each metal had only two or three gases. No larger cell was tried, and no second code has repeated a film. Against hydroxyls' measured O 1s shifts in eight crystalline hydroxides and oxyhydroxides, r²SCAN's were 14% (0.16 eV) off on average, mostly too small, which passes our bar of 25%. LAK's and HSE06's were 12% off. In amorphous InGaZnO₄, ZnGa₂O₄ and ZnAl₂O₄, seven separations of O 1s from a metal's line, less the same in that metal's own oxide, were 92% (0.23 eV) off in r²SCAN, which misses that bar, though the sources themselves scatter by 0.1 to 0.3 eV. The shifts of metal–metal bonds in GaSe and InSe had the right sign and were 33% too small, but are too few for a test. No shift at a vacancy or a hydride was checked."], "members": [{"member": "cell 1, site 101", "note": "Its form is of a sort that usually isn't the lowest at this charge.", "r²SCAN": 0.0}, {"member": "cell 1, site 120", "note": "Its form is of a sort that usually isn't the lowest at this charge.", "r²SCAN": 0.0}, {"member": "cell 1, site 154", "note": "Its form is of a sort that usually isn't the lowest at this charge.", "r²SCAN": 0.0}, {"member": "cell 1, site 99", "note": "Its form leaves a lasting rearrangement of the film. Its form is of a sort that usually isn't the lowest at this charge.", "r²SCAN": 0.0}, {"member": "cell 2, site 140", "note": "Its form leaves a lasting rearrangement of the film. Its form is of a sort that usually isn't the lowest at this charge.", "r²SCAN": 0.0}, {"member": "cell 2, site 143", "note": "Its form leaves a lasting rearrangement of the film. Its form is of a sort that usually isn't the lowest at this charge.", "r²SCAN": 0.0}, {"member": "cell 2, site 145", "note": "Its form leaves a lasting rearrangement of the film. Its form is of a sort that usually isn't the lowest at this charge. Its form relaxes to another structure in HSE06.", "r²SCAN": 0.0}, {"member": "cell 2, site 148", "note": "Its form leaves a lasting rearrangement of the film. Its form is of a sort that usually isn't the lowest at this charge.", "r²SCAN": 0.0}, {"member": "cell 3, site 132", "note": "Its form leaves a lasting rearrangement of the film. Its form is of a sort that usually isn't the lowest at this charge.", "r²SCAN": -1.0}, {"member": "cell 3, site 135", "note": "Its form is of a sort that usually isn't the lowest at this charge.", "r²SCAN": -1.0}, {"member": "cell 3, site 78", "note": "Its form is of a sort that usually isn't the lowest at this charge.", "r²SCAN": 0.0}, {"member": "cell 3, site 82", "note": "Its form is of a sort that usually isn't the lowest at this charge. Its form relaxes to another structure in HSE06.", "r²SCAN": -1.0}, {"member": "cell 4, site 103", "note": "Its form is of a sort that usually isn't the lowest at this charge.", "r²SCAN": 0.0}, {"member": "cell 4, site 139", "note": "Its form is of a sort that usually isn't the lowest at this charge.", "r²SCAN": -2.0}, {"member": "cell 4, site 155", "note": "Its form is of a sort that usually isn't the lowest at this charge.", "r²SCAN": -1.0}, {"member": "cell 4, site 73", "note": "Its form is of a sort that usually isn't the lowest at this charge.", "r²SCAN": 0.0}, {"member": "cell 5, site 165", "note": "Its form is of a sort that usually isn't the lowest at this charge.", "r²SCAN": 1.0}, {"member": "cell 5, site 79", "note": "Its form is of a sort that usually isn't the lowest at this charge.", "r²SCAN": 1.0}, {"member": "cell 5, site 82", "note": "Its form is of a sort that usually isn't the lowest at this charge.", "r²SCAN": 0.0}, {"member": "cell 5, site 86", "note": "Its form is of a sort that usually isn't the lowest at this charge.", "r²SCAN": 0.0}, {"member": "cell 6, site 148", "note": "Its form is of a sort that usually isn't the lowest at this charge.", "r²SCAN": -1.0}, {"member": "cell 6, site 90", "note": "Its form leaves a lasting rearrangement of the film. Its form is of a sort that usually isn't the lowest at this charge.", "r²SCAN": -1.0}, {"member": "cell 6, site 94", "note": "Its form is of a sort that usually isn't the lowest at this charge.", "r²SCAN": -2.0}, {"member": "cell 6, site 99", "note": "Its form is of a sort that usually isn't the lowest at this charge.", "r²SCAN": 0.0}, {"member": "cell 7, site 103", "note": "Its form is of a sort that usually isn't the lowest at this charge.", "r²SCAN": -1.0}, {"member": "cell 7, site 112", "note": "Its form is of a sort that usually isn't the lowest at this charge.", "r²SCAN": 1.0}, {"member": "cell 7, site 147", "note": "Its form is of a sort that usually isn't the lowest at this charge.", "r²SCAN": 1.0}, {"member": "cell 7, site 76", "note": "Its form leaves a lasting rearrangement of the film. Its form is of a sort that usually isn't the lowest at this charge.", "r²SCAN": 1.0}]}, {"quantity": "the change from the perfect film in the mean initial-state shift of the O other than a hydroxyl's within 4 Å of the defect at charge −1 (with two electrons trapped on metals), in eV", "methods_and_checks": ["Plane-wave PAW DFT in VASP 6.6.1, with the potentials In_d, Ga_d_GW, Zn, O and H, at 450 eV, in a periodic amorphous cell of about 72 metal atoms, made self-consistent at the one k-point (¼, ¼, ¼). Each run begins with a rough one in PBEsol, which in a charged cell gives a BRMIX warning, as it starts from neutral atoms. Every run is a single point at a structure that r²SCAN relaxed in our DFT code, in a cell that a learned potential had quenched. A defect's structure is a minimum from a search about one site. It needn't be the lowest there, nor its charge the stable one. The cell has one defect for about 100 O, and a uniform background cancels any charge. Its O are matched to the perfect film's by the least movement, which also names any vacant site, and a distance from the defect is from the nearest of that site and its H. r²SCAN and LAK are meta-GGAs, and HSE06 is a screened hybrid. A shift is a core electron's binding energy, as XPS sees it, less its element's mean in the perfect cell. An initial-state shift has no hole, and is that of the depth of r²SCAN's 1s level, for the metals too. A shift with the hole comes from the cost in total energy of taking an electron from one atom's O 1s, In 3d, Ga 2p or Zn 2p shell and out of the cell, while the valence electrons relax, without spin, and the atoms and the other core electrons are held. That cost less the 1s level's depth is set against its mean over eight O, or two atoms of that metal, drawn at random from the perfect cell, and the difference is added to the initial-state shift. A defect's cell is aligned with the perfect one on the levels of the half of the atoms that lie furthest from the defect. The atoms described are any hydroxyl's O, the nearest metal to any H on metal and, where electrons are trapped, the nearby metal or pair of metals whose spheres gain most s electrons in r²SCAN. Beside an H, those must also match the metals that hold the electrons in our DFT code. If that leaves no O or no metal, the most changed one is added, which is that within 4 Å whose 1s level the defect moves most, up or down. In, Ga and Zn count as bonded to O within 2.65, 2.35 and 2.5 Å, and to H within 2.45, 2.2 and 2.25, and H to O within 1.3. An initial-state shift can have the wrong sign beside a defect: in our first 450 or so defects, r²SCAN's hole added 0.4 to 1.0 eV at a hydroxyl, and took 0.3 to 1.0 eV from a metal with trapped electrons, 0.2 ± 0.1 from a hydride's metal and 0.1 ± 0.2 from an O beside a vacancy. Beside a charged defect that was alone, with no free carriers, the shifts would be roughly 0.2 eV higher for each positive charge and lower for each negative one, which can be 100% of them, and that isn't added. The few drawn atoms leave the zero of the shifts with a hole unsure by about 0.04 eV, or 8% of a shift of 0.5 eV. In five defects' cells, a cutoff of 600 eV or four k-points moved r²SCAN's shifts by at most 0.01 eV, or 2% of their mean size. Between gases, such shifts were within about 5% of those of PySCF with all electrons, though each metal had only two or three gases. No larger cell was tried, and no second code has repeated a film. Against hydroxyls' measured O 1s shifts in eight crystalline hydroxides and oxyhydroxides, r²SCAN's were 14% (0.16 eV) off on average, mostly too small, which passes our bar of 25%. LAK's and HSE06's were 12% off. In amorphous InGaZnO₄, ZnGa₂O₄ and ZnAl₂O₄, seven separations of O 1s from a metal's line, less the same in that metal's own oxide, were 92% (0.23 eV) off in r²SCAN, which misses that bar, though the sources themselves scatter by 0.1 to 0.3 eV. The shifts of metal–metal bonds in GaSe and InSe had the right sign and were 33% too small, but are too few for a test. No shift at a vacancy or a hydride was checked."], "members": [{"member": "cell 1, site 101", "note": "Its form is shallow in r²SCAN, and may ionise in a larger cell. Its form is of a sort that in HSE06 is almost never as stable as charge +1, except in Ga-rich films with no In.", "r²SCAN": -0.04}, {"member": "cell 1, site 120", "note": "Its form is shallow in r²SCAN, and may ionise in a larger cell. Its form is of a sort that in HSE06 is almost never as stable as charge +1, except in Ga-rich films with no In.", "r²SCAN": 0.0}, {"member": "cell 1, site 154", "note": "Its form is shallow in r²SCAN, and may ionise in a larger cell. Its form leaves a lasting rearrangement of the film. Its form is of a sort that in HSE06 is almost never as stable as charge +1, except in Ga-rich films with no In.", "r²SCAN": -0.19}, {"member": "cell 1, site 99", "note": "Its form is shallow in r²SCAN, and may ionise in a larger cell. Its form is of a sort that in HSE06 is almost never as stable as charge +1, except in Ga-rich films with no In.", "r²SCAN": -0.18}, {"member": "cell 2, site 140", "note": "Its form leaves a lasting rearrangement of the film. Its form is of a sort that in HSE06 is almost never as stable as charge +1, except in Ga-rich films with no In.", "r²SCAN": 0.03}, {"member": "cell 2, site 143", "note": "Its form is shallow in r²SCAN, and may ionise in a larger cell. Its form is of a sort that in HSE06 is almost never as stable as charge +1, except in Ga-rich films with no In.", "r²SCAN": 0.04}, {"member": "cell 2, site 145", "note": "Its form is shallow in r²SCAN, and may ionise in a larger cell. Its form is of a sort that in HSE06 is almost never as stable as charge +1, except in Ga-rich films with no In.", "r²SCAN": 0.0}, {"member": "cell 2, site 148", "note": "Its form is shallow in r²SCAN, and may ionise in a larger cell. Its form leaves a lasting rearrangement of the film. Its form is of a sort that in HSE06 is almost never as stable as charge +1, except in Ga-rich films with no In.", "r²SCAN": 0.07}, {"member": "cell 3, site 132", "note": "Its form is of a sort that in HSE06 is almost never as stable as charge +1, except in Ga-rich films with no In.", "r²SCAN": -0.2}, {"member": "cell 3, site 135", "note": "Its form is shallow in r²SCAN, and may ionise in a larger cell. Its form is of a sort that in HSE06 is almost never as stable as charge +1, except in Ga-rich films with no In.", "r²SCAN": 0.06}, {"member": "cell 3, site 78", "note": "Its form is shallow in r²SCAN, and may ionise in a larger cell. Its form is of a sort that in HSE06 is almost never as stable as charge +1, except in Ga-rich films with no In.", "r²SCAN": 0.09}, {"member": "cell 3, site 82", "note": "Its form leaves a lasting rearrangement of the film. Its form is of a sort that in HSE06 is almost never as stable as charge +1, except in Ga-rich films with no In.", "r²SCAN": 0.2}, {"member": "cell 4, site 103", "note": "Its form is shallow in r²SCAN, and may ionise in a larger cell. Its form is of a sort that in HSE06 is almost never as stable as charge +1, except in Ga-rich films with no In.", "r²SCAN": 0.0}, {"member": "cell 4, site 139", "note": "Its form is of a sort that in HSE06 is almost never as stable as charge +1, except in Ga-rich films with no In.", "r²SCAN": -0.14}, {"member": "cell 4, site 155", "note": "Its form is shallow in r²SCAN, and may ionise in a larger cell. Its form leaves a lasting rearrangement of the film. Its form is of a sort that in HSE06 is almost never as stable as charge +1, except in Ga-rich films with no In. Its form relaxes to another structure in HSE06.", "r²SCAN": -0.13}, {"member": "cell 4, site 73", "note": "Its form is shallow in r²SCAN, and may ionise in a larger cell. Its form leaves a lasting rearrangement of the film. Its form is of a sort that in HSE06 is almost never as stable as charge +1, except in Ga-rich films with no In. Its form relaxes to another structure in HSE06."}, {"member": "cell 5, site 165", "note": "Its form is of a sort that in HSE06 is almost never as stable as charge +1, except in Ga-rich films with no In.", "r²SCAN": -0.13}, {"member": "cell 5, site 79", "note": "Its form is shallow in r²SCAN, and may ionise in a larger cell. Its form is of a sort that in HSE06 is almost never as stable as charge +1, except in Ga-rich films with no In.", "r²SCAN": 0.24}, {"member": "cell 5, site 82", "note": "Its form leaves a lasting rearrangement of the film. Its form is of a sort that in HSE06 is almost never as stable as charge +1, except in Ga-rich films with no In.", "r²SCAN": -0.03}, {"member": "cell 5, site 86", "note": "Its form is shallow in r²SCAN, and may ionise in a larger cell. Its form leaves a lasting rearrangement of the film. Its form is of a sort that in HSE06 is almost never as stable as charge +1, except in Ga-rich films with no In. Its form relaxes to another structure in HSE06.", "r²SCAN": -0.35}, {"member": "cell 6, site 148", "note": "Its form is shallow in r²SCAN, and may ionise in a larger cell. Its form lies over another that a wider search found at its site. Its form is of a sort that in HSE06 is almost never as stable as charge +1, except in Ga-rich films with no In.", "r²SCAN": -0.08}, {"member": "cell 6, site 90", "note": "Its form leaves a lasting rearrangement of the film. Its form is of a sort that in HSE06 is almost never as stable as charge +1, except in Ga-rich films with no In."}, {"member": "cell 6, site 94", "note": "Its form is shallow in r²SCAN, and may ionise in a larger cell. Its form is of a sort that in HSE06 is almost never as stable as charge +1, except in Ga-rich films with no In.", "r²SCAN": -0.04}, {"member": "cell 6, site 99", "note": "Its form leaves a lasting rearrangement of the film. Its form is of a sort that in HSE06 is almost never as stable as charge +1, except in Ga-rich films with no In.", "r²SCAN": 0.08}, {"member": "cell 7, site 103", "note": "Its form is shallow in r²SCAN, and may ionise in a larger cell. Its form lies over another that a wider search found at its site. Its form is of a sort that in HSE06 is almost never as stable as charge +1, except in Ga-rich films with no In.", "r²SCAN": -0.02}, {"member": "cell 7, site 112", "note": "Its form is shallow in r²SCAN, and may ionise in a larger cell. Its form lies over another that a wider search found at its site. Its form is of a sort that in HSE06 is almost never as stable as charge +1, except in Ga-rich films with no In.", "r²SCAN": -0.09}, {"member": "cell 7, site 147", "note": "Its form is shallow in r²SCAN, and may ionise in a larger cell. Its form is of a sort that in HSE06 is almost never as stable as charge +1, except in Ga-rich films with no In.", "r²SCAN": 0.04}, {"member": "cell 7, site 76", "note": "Its form is shallow in r²SCAN, and may ionise in a larger cell. Its form leaves a lasting rearrangement of the film. Its form is of a sort that in HSE06 is almost never as stable as charge +1, except in Ga-rich films with no In.", "r²SCAN": -0.21}]}, {"quantity": "the change from the perfect film in the number of the cell's O other than a hydroxyl's with an initial-state shift of over +0.8 eV at charge −1 (with two electrons trapped on metals)", "methods_and_checks": ["Plane-wave PAW DFT in VASP 6.6.1, with the potentials In_d, Ga_d_GW, Zn, O and H, at 450 eV, in a periodic amorphous cell of about 72 metal atoms, made self-consistent at the one k-point (¼, ¼, ¼). Each run begins with a rough one in PBEsol, which in a charged cell gives a BRMIX warning, as it starts from neutral atoms. Every run is a single point at a structure that r²SCAN relaxed in our DFT code, in a cell that a learned potential had quenched. A defect's structure is a minimum from a search about one site. It needn't be the lowest there, nor its charge the stable one. The cell has one defect for about 100 O, and a uniform background cancels any charge. Its O are matched to the perfect film's by the least movement, which also names any vacant site, and a distance from the defect is from the nearest of that site and its H. r²SCAN and LAK are meta-GGAs, and HSE06 is a screened hybrid. A shift is a core electron's binding energy, as XPS sees it, less its element's mean in the perfect cell. An initial-state shift has no hole, and is that of the depth of r²SCAN's 1s level, for the metals too. A shift with the hole comes from the cost in total energy of taking an electron from one atom's O 1s, In 3d, Ga 2p or Zn 2p shell and out of the cell, while the valence electrons relax, without spin, and the atoms and the other core electrons are held. That cost less the 1s level's depth is set against its mean over eight O, or two atoms of that metal, drawn at random from the perfect cell, and the difference is added to the initial-state shift. A defect's cell is aligned with the perfect one on the levels of the half of the atoms that lie furthest from the defect. The atoms described are any hydroxyl's O, the nearest metal to any H on metal and, where electrons are trapped, the nearby metal or pair of metals whose spheres gain most s electrons in r²SCAN. Beside an H, those must also match the metals that hold the electrons in our DFT code. If that leaves no O or no metal, the most changed one is added, which is that within 4 Å whose 1s level the defect moves most, up or down. In, Ga and Zn count as bonded to O within 2.65, 2.35 and 2.5 Å, and to H within 2.45, 2.2 and 2.25, and H to O within 1.3. An initial-state shift can have the wrong sign beside a defect: in our first 450 or so defects, r²SCAN's hole added 0.4 to 1.0 eV at a hydroxyl, and took 0.3 to 1.0 eV from a metal with trapped electrons, 0.2 ± 0.1 from a hydride's metal and 0.1 ± 0.2 from an O beside a vacancy. Beside a charged defect that was alone, with no free carriers, the shifts would be roughly 0.2 eV higher for each positive charge and lower for each negative one, which can be 100% of them, and that isn't added. The few drawn atoms leave the zero of the shifts with a hole unsure by about 0.04 eV, or 8% of a shift of 0.5 eV. In five defects' cells, a cutoff of 600 eV or four k-points moved r²SCAN's shifts by at most 0.01 eV, or 2% of their mean size. Between gases, such shifts were within about 5% of those of PySCF with all electrons, though each metal had only two or three gases. No larger cell was tried, and no second code has repeated a film. Against hydroxyls' measured O 1s shifts in eight crystalline hydroxides and oxyhydroxides, r²SCAN's were 14% (0.16 eV) off on average, mostly too small, which passes our bar of 25%. LAK's and HSE06's were 12% off. In amorphous InGaZnO₄, ZnGa₂O₄ and ZnAl₂O₄, seven separations of O 1s from a metal's line, less the same in that metal's own oxide, were 92% (0.23 eV) off in r²SCAN, which misses that bar, though the sources themselves scatter by 0.1 to 0.3 eV. The shifts of metal–metal bonds in GaSe and InSe had the right sign and were 33% too small, but are too few for a test. No shift at a vacancy or a hydride was checked."], "members": [{"member": "cell 1, site 101", "note": "Its form is shallow in r²SCAN, and may ionise in a larger cell. Its form is of a sort that in HSE06 is almost never as stable as charge +1, except in Ga-rich films with no In.", "r²SCAN": 0.0}, {"member": "cell 1, site 120", "note": "Its form is shallow in r²SCAN, and may ionise in a larger cell. Its form is of a sort that in HSE06 is almost never as stable as charge +1, except in Ga-rich films with no In.", "r²SCAN": 0.0}, {"member": "cell 1, site 154", "note": "Its form is shallow in r²SCAN, and may ionise in a larger cell. Its form leaves a lasting rearrangement of the film. Its form is of a sort that in HSE06 is almost never as stable as charge +1, except in Ga-rich films with no In.", "r²SCAN": -1.0}, {"member": "cell 1, site 99", "note": "Its form is shallow in r²SCAN, and may ionise in a larger cell. Its form is of a sort that in HSE06 is almost never as stable as charge +1, except in Ga-rich films with no In.", "r²SCAN": 0.0}, {"member": "cell 2, site 140", "note": "Its form leaves a lasting rearrangement of the film. Its form is of a sort that in HSE06 is almost never as stable as charge +1, except in Ga-rich films with no In.", "r²SCAN": 1.0}, {"member": "cell 2, site 143", "note": "Its form is shallow in r²SCAN, and may ionise in a larger cell. Its form is of a sort that in HSE06 is almost never as stable as charge +1, except in Ga-rich films with no In.", "r²SCAN": 0.0}, {"member": "cell 2, site 145", "note": "Its form is shallow in r²SCAN, and may ionise in a larger cell. Its form is of a sort that in HSE06 is almost never as stable as charge +1, except in Ga-rich films with no In.", "r²SCAN": 0.0}, {"member": "cell 2, site 148", "note": "Its form is shallow in r²SCAN, and may ionise in a larger cell. Its form leaves a lasting rearrangement of the film. Its form is of a sort that in HSE06 is almost never as stable as charge +1, except in Ga-rich films with no In.", "r²SCAN": -1.0}, {"member": "cell 3, site 132", "note": "Its form is of a sort that in HSE06 is almost never as stable as charge +1, except in Ga-rich films with no In.", "r²SCAN": -1.0}, {"member": "cell 3, site 135", "note": "Its form is shallow in r²SCAN, and may ionise in a larger cell. Its form is of a sort that in HSE06 is almost never as stable as charge +1, except in Ga-rich films with no In.", "r²SCAN": 2.0}, {"member": "cell 3, site 78", "note": "Its form is shallow in r²SCAN, and may ionise in a larger cell. Its form is of a sort that in HSE06 is almost never as stable as charge +1, except in Ga-rich films with no In.", "r²SCAN": -1.0}, {"member": "cell 3, site 82", "note": "Its form leaves a lasting rearrangement of the film. Its form is of a sort that in HSE06 is almost never as stable as charge +1, except in Ga-rich films with no In.", "r²SCAN": 0.0}, {"member": "cell 4, site 103", "note": "Its form is shallow in r²SCAN, and may ionise in a larger cell. Its form is of a sort that in HSE06 is almost never as stable as charge +1, except in Ga-rich films with no In.", "r²SCAN": -1.0}, {"member": "cell 4, site 139", "note": "Its form is of a sort that in HSE06 is almost never as stable as charge +1, except in Ga-rich films with no In.", "r²SCAN": -2.0}, {"member": "cell 4, site 155", "note": "Its form is shallow in r²SCAN, and may ionise in a larger cell. Its form leaves a lasting rearrangement of the film. Its form is of a sort that in HSE06 is almost never as stable as charge +1, except in Ga-rich films with no In. Its form relaxes to another structure in HSE06.", "r²SCAN": -1.0}, {"member": "cell 4, site 73", "note": "Its form is shallow in r²SCAN, and may ionise in a larger cell. Its form leaves a lasting rearrangement of the film. Its form is of a sort that in HSE06 is almost never as stable as charge +1, except in Ga-rich films with no In. Its form relaxes to another structure in HSE06.", "r²SCAN": 0.0}, {"member": "cell 5, site 165", "note": "Its form is of a sort that in HSE06 is almost never as stable as charge +1, except in Ga-rich films with no In.", "r²SCAN": 0.0}, {"member": "cell 5, site 79", "note": "Its form is shallow in r²SCAN, and may ionise in a larger cell. Its form is of a sort that in HSE06 is almost never as stable as charge +1, except in Ga-rich films with no In.", "r²SCAN": 3.0}, {"member": "cell 5, site 82", "note": "Its form leaves a lasting rearrangement of the film. Its form is of a sort that in HSE06 is almost never as stable as charge +1, except in Ga-rich films with no In.", "r²SCAN": 0.0}, {"member": "cell 5, site 86", "note": "Its form is shallow in r²SCAN, and may ionise in a larger cell. Its form leaves a lasting rearrangement of the film. Its form is of a sort that in HSE06 is almost never as stable as charge +1, except in Ga-rich films with no In. Its form relaxes to another structure in HSE06.", "r²SCAN": 1.0}, {"member": "cell 6, site 148", "note": "Its form is shallow in r²SCAN, and may ionise in a larger cell. Its form lies over another that a wider search found at its site. Its form is of a sort that in HSE06 is almost never as stable as charge +1, except in Ga-rich films with no In.", "r²SCAN": -1.0}, {"member": "cell 6, site 90", "note": "Its form leaves a lasting rearrangement of the film. Its form is of a sort that in HSE06 is almost never as stable as charge +1, except in Ga-rich films with no In.", "r²SCAN": -1.0}, {"member": "cell 6, site 94", "note": "Its form is shallow in r²SCAN, and may ionise in a larger cell. Its form is of a sort that in HSE06 is almost never as stable as charge +1, except in Ga-rich films with no In.", "r²SCAN": -2.0}, {"member": "cell 6, site 99", "note": "Its form leaves a lasting rearrangement of the film. Its form is of a sort that in HSE06 is almost never as stable as charge +1, except in Ga-rich films with no In.", "r²SCAN": 2.0}, {"member": "cell 7, site 103", "note": "Its form is shallow in r²SCAN, and may ionise in a larger cell. Its form lies over another that a wider search found at its site. Its form is of a sort that in HSE06 is almost never as stable as charge +1, except in Ga-rich films with no In.", "r²SCAN": 1.0}, {"member": "cell 7, site 112", "note": "Its form is shallow in r²SCAN, and may ionise in a larger cell. Its form lies over another that a wider search found at its site. Its form is of a sort that in HSE06 is almost never as stable as charge +1, except in Ga-rich films with no In.", "r²SCAN": 0.0}, {"member": "cell 7, site 147", "note": "Its form is shallow in r²SCAN, and may ionise in a larger cell. Its form is of a sort that in HSE06 is almost never as stable as charge +1, except in Ga-rich films with no In.", "r²SCAN": 0.0}, {"member": "cell 7, site 76", "note": "Its form is shallow in r²SCAN, and may ionise in a larger cell. Its form leaves a lasting rearrangement of the film. Its form is of a sort that in HSE06 is almost never as stable as charge +1, except in Ga-rich films with no In.", "r²SCAN": 1.0}]}, {"quantity": "the change from the perfect film in the mean initial-state shift of the O other than a hydroxyl's within 4 Å of the defect at charge +1, in eV", "methods_and_checks": ["Plane-wave PAW DFT in VASP 6.6.1, with the potentials In_d, Ga_d_GW, Zn, O and H, at 450 eV, in a periodic amorphous cell of about 72 metal atoms, made self-consistent at the one k-point (¼, ¼, ¼). Each run begins with a rough one in PBEsol, which in a charged cell gives a BRMIX warning, as it starts from neutral atoms. Every run is a single point at a structure that r²SCAN relaxed in our DFT code, in a cell that a learned potential had quenched. A defect's structure is a minimum from a search about one site. It needn't be the lowest there, nor its charge the stable one. The cell has one defect for about 100 O, and a uniform background cancels any charge. Its O are matched to the perfect film's by the least movement, which also names any vacant site, and a distance from the defect is from the nearest of that site and its H. r²SCAN and LAK are meta-GGAs, and HSE06 is a screened hybrid. A shift is a core electron's binding energy, as XPS sees it, less its element's mean in the perfect cell. An initial-state shift has no hole, and is that of the depth of r²SCAN's 1s level, for the metals too. A shift with the hole comes from the cost in total energy of taking an electron from one atom's O 1s, In 3d, Ga 2p or Zn 2p shell and out of the cell, while the valence electrons relax, without spin, and the atoms and the other core electrons are held. That cost less the 1s level's depth is set against its mean over eight O, or two atoms of that metal, drawn at random from the perfect cell, and the difference is added to the initial-state shift. A defect's cell is aligned with the perfect one on the levels of the half of the atoms that lie furthest from the defect. The atoms described are any hydroxyl's O, the nearest metal to any H on metal and, where electrons are trapped, the nearby metal or pair of metals whose spheres gain most s electrons in r²SCAN. Beside an H, those must also match the metals that hold the electrons in our DFT code. If that leaves no O or no metal, the most changed one is added, which is that within 4 Å whose 1s level the defect moves most, up or down. In, Ga and Zn count as bonded to O within 2.65, 2.35 and 2.5 Å, and to H within 2.45, 2.2 and 2.25, and H to O within 1.3. An initial-state shift can have the wrong sign beside a defect: in our first 450 or so defects, r²SCAN's hole added 0.4 to 1.0 eV at a hydroxyl, and took 0.3 to 1.0 eV from a metal with trapped electrons, 0.2 ± 0.1 from a hydride's metal and 0.1 ± 0.2 from an O beside a vacancy. Beside a charged defect that was alone, with no free carriers, the shifts would be roughly 0.2 eV higher for each positive charge and lower for each negative one, which can be 100% of them, and that isn't added. The few drawn atoms leave the zero of the shifts with a hole unsure by about 0.04 eV, or 8% of a shift of 0.5 eV. In five defects' cells, a cutoff of 600 eV or four k-points moved r²SCAN's shifts by at most 0.01 eV, or 2% of their mean size. Between gases, such shifts were within about 5% of those of PySCF with all electrons, though each metal had only two or three gases. No larger cell was tried, and no second code has repeated a film. Against hydroxyls' measured O 1s shifts in eight crystalline hydroxides and oxyhydroxides, r²SCAN's were 14% (0.16 eV) off on average, mostly too small, which passes our bar of 25%. LAK's and HSE06's were 12% off. In amorphous InGaZnO₄, ZnGa₂O₄ and ZnAl₂O₄, seven separations of O 1s from a metal's line, less the same in that metal's own oxide, were 92% (0.23 eV) off in r²SCAN, which misses that bar, though the sources themselves scatter by 0.1 to 0.3 eV. The shifts of metal–metal bonds in GaSe and InSe had the right sign and were 33% too small, but are too few for a test. No shift at a vacancy or a hydride was checked."], "members": [{"member": "cell 1, site 101"}, {"member": "cell 1, site 120", "note": "Its form leaves a lasting rearrangement of the film.", "r²SCAN": -0.08}, {"member": "cell 1, site 154", "r²SCAN": -0.06}, {"member": "cell 1, site 99", "r²SCAN": 0.14}, {"member": "cell 2, site 140"}, {"member": "cell 2, site 143", "r²SCAN": -0.03}, {"member": "cell 2, site 145", "r²SCAN": 0.06}, {"member": "cell 2, site 148", "r²SCAN": 0.13}, {"member": "cell 3, site 132", "r²SCAN": 0.26}, {"member": "cell 3, site 135", "r²SCAN": 0.09}, {"member": "cell 3, site 78", "r²SCAN": 0.13}, {"member": "cell 3, site 82", "r²SCAN": -0.01}, {"member": "cell 4, site 103", "note": "Its form leaves a lasting rearrangement of the film.", "r²SCAN": 0.2}, {"member": "cell 4, site 139", "note": "Its form lies over another that a wider search found at its site.", "r²SCAN": 0.13}, {"member": "cell 4, site 155", "r²SCAN": 0.05}, {"member": "cell 4, site 73"}, {"member": "cell 5, site 165", "r²SCAN": 0.05}, {"member": "cell 5, site 79", "note": "Its form relaxes to another structure in HSE06."}, {"member": "cell 5, site 82", "r²SCAN": 0.08}, {"member": "cell 5, site 86", "note": "Its form leaves a lasting rearrangement of the film.", "r²SCAN": -0.05}, {"member": "cell 6, site 148", "note": "Its form leaves a lasting rearrangement of the film.", "r²SCAN": 0.04}, {"member": "cell 6, site 90", "note": "Its form relaxes to another structure in HSE06.", "r²SCAN": -0.08}, {"member": "cell 6, site 94"}, {"member": "cell 6, site 99"}, {"member": "cell 7, site 103", "r²SCAN": 0.09}, {"member": "cell 7, site 112", "r²SCAN": 0.02}, {"member": "cell 7, site 147", "r²SCAN": 0.1}, {"member": "cell 7, site 76", "note": "Its form lies over another that a wider search found at its site.", "r²SCAN": -0.04}, {"member": "cell 7, site 76, from a later search", "r²SCAN": -0.01}]}, {"quantity": "the change from the perfect film in the number of the cell's O other than a hydroxyl's with an initial-state shift of over +0.8 eV at charge +1", "methods_and_checks": ["Plane-wave PAW DFT in VASP 6.6.1, with the potentials In_d, Ga_d_GW, Zn, O and H, at 450 eV, in a periodic amorphous cell of about 72 metal atoms, made self-consistent at the one k-point (¼, ¼, ¼). Each run begins with a rough one in PBEsol, which in a charged cell gives a BRMIX warning, as it starts from neutral atoms. Every run is a single point at a structure that r²SCAN relaxed in our DFT code, in a cell that a learned potential had quenched. A defect's structure is a minimum from a search about one site. It needn't be the lowest there, nor its charge the stable one. The cell has one defect for about 100 O, and a uniform background cancels any charge. Its O are matched to the perfect film's by the least movement, which also names any vacant site, and a distance from the defect is from the nearest of that site and its H. r²SCAN and LAK are meta-GGAs, and HSE06 is a screened hybrid. A shift is a core electron's binding energy, as XPS sees it, less its element's mean in the perfect cell. An initial-state shift has no hole, and is that of the depth of r²SCAN's 1s level, for the metals too. A shift with the hole comes from the cost in total energy of taking an electron from one atom's O 1s, In 3d, Ga 2p or Zn 2p shell and out of the cell, while the valence electrons relax, without spin, and the atoms and the other core electrons are held. That cost less the 1s level's depth is set against its mean over eight O, or two atoms of that metal, drawn at random from the perfect cell, and the difference is added to the initial-state shift. A defect's cell is aligned with the perfect one on the levels of the half of the atoms that lie furthest from the defect. The atoms described are any hydroxyl's O, the nearest metal to any H on metal and, where electrons are trapped, the nearby metal or pair of metals whose spheres gain most s electrons in r²SCAN. Beside an H, those must also match the metals that hold the electrons in our DFT code. If that leaves no O or no metal, the most changed one is added, which is that within 4 Å whose 1s level the defect moves most, up or down. In, Ga and Zn count as bonded to O within 2.65, 2.35 and 2.5 Å, and to H within 2.45, 2.2 and 2.25, and H to O within 1.3. An initial-state shift can have the wrong sign beside a defect: in our first 450 or so defects, r²SCAN's hole added 0.4 to 1.0 eV at a hydroxyl, and took 0.3 to 1.0 eV from a metal with trapped electrons, 0.2 ± 0.1 from a hydride's metal and 0.1 ± 0.2 from an O beside a vacancy. Beside a charged defect that was alone, with no free carriers, the shifts would be roughly 0.2 eV higher for each positive charge and lower for each negative one, which can be 100% of them, and that isn't added. The few drawn atoms leave the zero of the shifts with a hole unsure by about 0.04 eV, or 8% of a shift of 0.5 eV. In five defects' cells, a cutoff of 600 eV or four k-points moved r²SCAN's shifts by at most 0.01 eV, or 2% of their mean size. Between gases, such shifts were within about 5% of those of PySCF with all electrons, though each metal had only two or three gases. No larger cell was tried, and no second code has repeated a film. Against hydroxyls' measured O 1s shifts in eight crystalline hydroxides and oxyhydroxides, r²SCAN's were 14% (0.16 eV) off on average, mostly too small, which passes our bar of 25%. LAK's and HSE06's were 12% off. In amorphous InGaZnO₄, ZnGa₂O₄ and ZnAl₂O₄, seven separations of O 1s from a metal's line, less the same in that metal's own oxide, were 92% (0.23 eV) off in r²SCAN, which misses that bar, though the sources themselves scatter by 0.1 to 0.3 eV. The shifts of metal–metal bonds in GaSe and InSe had the right sign and were 33% too small, but are too few for a test. No shift at a vacancy or a hydride was checked."], "members": [{"member": "cell 1, site 101", "r²SCAN": 1.0}, {"member": "cell 1, site 120", "note": "Its form leaves a lasting rearrangement of the film.", "r²SCAN": -1.0}, {"member": "cell 1, site 154", "r²SCAN": 0.0}, {"member": "cell 1, site 99", "r²SCAN": -1.0}, {"member": "cell 2, site 140", "r²SCAN": 0.0}, {"member": "cell 2, site 143", "r²SCAN": 0.0}, {"member": "cell 2, site 145", "r²SCAN": 0.0}, {"member": "cell 2, site 148", "r²SCAN": 0.0}, {"member": "cell 3, site 132", "r²SCAN": 1.0}, {"member": "cell 3, site 135", "r²SCAN": 0.0}, {"member": "cell 3, site 78", "r²SCAN": 0.0}, {"member": "cell 3, site 82", "r²SCAN": 0.0}, {"member": "cell 4, site 103", "note": "Its form leaves a lasting rearrangement of the film.", "r²SCAN": -1.0}, {"member": "cell 4, site 139", "note": "Its form lies over another that a wider search found at its site.", "r²SCAN": -2.0}, {"member": "cell 4, site 155", "r²SCAN": -2.0}, {"member": "cell 4, site 73", "r²SCAN": 0.0}, {"member": "cell 5, site 165", "r²SCAN": 1.0}, {"member": "cell 5, site 79", "note": "Its form relaxes to another structure in HSE06.", "r²SCAN": 4.0}, {"member": "cell 5, site 82", "r²SCAN": 1.0}, {"member": "cell 5, site 86", "note": "Its form leaves a lasting rearrangement of the film.", "r²SCAN": 0.0}, {"member": "cell 6, site 148", "note": "Its form leaves a lasting rearrangement of the film.", "r²SCAN": -2.0}, {"member": "cell 6, site 90", "note": "Its form relaxes to another structure in HSE06.", "r²SCAN": -1.0}, {"member": "cell 6, site 94", "r²SCAN": 2.0}, {"member": "cell 6, site 99", "r²SCAN": 1.0}, {"member": "cell 7, site 103", "r²SCAN": 1.0}, {"member": "cell 7, site 112", "r²SCAN": 0.0}, {"member": "cell 7, site 147", "r²SCAN": 1.0}, {"member": "cell 7, site 76", "note": "Its form lies over another that a wider search found at its site.", "r²SCAN": 0.0}, {"member": "cell 7, site 76, from a later search", "r²SCAN": 1.0}]}, {"quantity": "the Ga 2p shift of the most changed metal within 4 Å at charge +1, with the hole, in eV", "methods_and_checks": ["Plane-wave PAW DFT in VASP 6.6.1, with the potentials In_d, Ga_d_GW, Zn, O and H, at 450 eV, in a periodic amorphous cell of about 72 metal atoms, made self-consistent at the one k-point (¼, ¼, ¼). Each run begins with a rough one in PBEsol, which in a charged cell gives a BRMIX warning, as it starts from neutral atoms. Every run is a single point at a structure that r²SCAN relaxed in our DFT code, in a cell that a learned potential had quenched. A defect's structure is a minimum from a search about one site. It needn't be the lowest there, nor its charge the stable one. The cell has one defect for about 100 O, and a uniform background cancels any charge. Its O are matched to the perfect film's by the least movement, which also names any vacant site, and a distance from the defect is from the nearest of that site and its H. r²SCAN and LAK are meta-GGAs, and HSE06 is a screened hybrid. A shift is a core electron's binding energy, as XPS sees it, less its element's mean in the perfect cell. An initial-state shift has no hole, and is that of the depth of r²SCAN's 1s level, for the metals too. A shift with the hole comes from the cost in total energy of taking an electron from one atom's O 1s, In 3d, Ga 2p or Zn 2p shell and out of the cell, while the valence electrons relax, without spin, and the atoms and the other core electrons are held. That cost less the 1s level's depth is set against its mean over eight O, or two atoms of that metal, drawn at random from the perfect cell, and the difference is added to the initial-state shift. A defect's cell is aligned with the perfect one on the levels of the half of the atoms that lie furthest from the defect. The atoms described are any hydroxyl's O, the nearest metal to any H on metal and, where electrons are trapped, the nearby metal or pair of metals whose spheres gain most s electrons in r²SCAN. Beside an H, those must also match the metals that hold the electrons in our DFT code. If that leaves no O or no metal, the most changed one is added, which is that within 4 Å whose 1s level the defect moves most, up or down. In, Ga and Zn count as bonded to O within 2.65, 2.35 and 2.5 Å, and to H within 2.45, 2.2 and 2.25, and H to O within 1.3. An initial-state shift can have the wrong sign beside a defect: in our first 450 or so defects, r²SCAN's hole added 0.4 to 1.0 eV at a hydroxyl, and took 0.3 to 1.0 eV from a metal with trapped electrons, 0.2 ± 0.1 from a hydride's metal and 0.1 ± 0.2 from an O beside a vacancy. Beside a charged defect that was alone, with no free carriers, the shifts would be roughly 0.2 eV higher for each positive charge and lower for each negative one, which can be 100% of them, and that isn't added. The few drawn atoms leave the zero of the shifts with a hole unsure by about 0.04 eV, or 8% of a shift of 0.5 eV. In five defects' cells, a cutoff of 600 eV or four k-points moved r²SCAN's shifts by at most 0.01 eV, or 2% of their mean size. Between gases, such shifts were within about 5% of those of PySCF with all electrons, though each metal had only two or three gases. No larger cell was tried, and no second code has repeated a film. Against hydroxyls' measured O 1s shifts in eight crystalline hydroxides and oxyhydroxides, r²SCAN's were 14% (0.16 eV) off on average, mostly too small, which passes our bar of 25%. LAK's and HSE06's were 12% off. In amorphous InGaZnO₄, ZnGa₂O₄ and ZnAl₂O₄, seven separations of O 1s from a metal's line, less the same in that metal's own oxide, were 92% (0.23 eV) off in r²SCAN, which misses that bar, though the sources themselves scatter by 0.1 to 0.3 eV. The shifts of metal–metal bonds in GaSe and InSe had the right sign and were 33% too small, but are too few for a test. No shift at a vacancy or a hydride was checked."], "members": [{"member": "cell 1, site 120, Ga 40 (5 O)", "note": "Its form leaves a lasting rearrangement of the film.", "r²SCAN": -0.48, "LAK": -0.5, "HSE06": -0.5}, {"member": "cell 2, site 140, Ga 39 (4 O)", "r²SCAN": -0.02, "LAK": -0.02, "HSE06": -0.03}, {"member": "cell 4, site 139, Ga 46 (4 O)", "note": "Its form lies over another that a wider search found at its site.", "r²SCAN": 0.24}, {"member": "cell 5, site 165, Ga 44 (4 O)", "LAK": -0.3, "HSE06": -0.3}, {"member": "cell 5, site 79, Ga 37 (5 O)", "note": "Its form relaxes to another structure in HSE06.", "r²SCAN": 0.56, "LAK": 0.61, "HSE06": 0.58}, {"member": "cell 7, site 112, Ga 37 (5 O)", "r²SCAN": -0.2, "LAK": -0.19, "HSE06": -0.25}]}, {"quantity": "the In 3d shift of a metal with a share of the trapped electrons at charge −1 (with two electrons trapped on metals), with the hole, in eV", "methods_and_checks": ["Plane-wave PAW DFT in VASP 6.6.1, with the potentials In_d, Ga_d_GW, Zn, O and H, at 450 eV, in a periodic amorphous cell of about 72 metal atoms, made self-consistent at the one k-point (¼, ¼, ¼). Each run begins with a rough one in PBEsol, which in a charged cell gives a BRMIX warning, as it starts from neutral atoms. Every run is a single point at a structure that r²SCAN relaxed in our DFT code, in a cell that a learned potential had quenched. A defect's structure is a minimum from a search about one site. It needn't be the lowest there, nor its charge the stable one. The cell has one defect for about 100 O, and a uniform background cancels any charge. Its O are matched to the perfect film's by the least movement, which also names any vacant site, and a distance from the defect is from the nearest of that site and its H. r²SCAN and LAK are meta-GGAs, and HSE06 is a screened hybrid. A shift is a core electron's binding energy, as XPS sees it, less its element's mean in the perfect cell. An initial-state shift has no hole, and is that of the depth of r²SCAN's 1s level, for the metals too. A shift with the hole comes from the cost in total energy of taking an electron from one atom's O 1s, In 3d, Ga 2p or Zn 2p shell and out of the cell, while the valence electrons relax, without spin, and the atoms and the other core electrons are held. That cost less the 1s level's depth is set against its mean over eight O, or two atoms of that metal, drawn at random from the perfect cell, and the difference is added to the initial-state shift. A defect's cell is aligned with the perfect one on the levels of the half of the atoms that lie furthest from the defect. The atoms described are any hydroxyl's O, the nearest metal to any H on metal and, where electrons are trapped, the nearby metal or pair of metals whose spheres gain most s electrons in r²SCAN. Beside an H, those must also match the metals that hold the electrons in our DFT code. If that leaves no O or no metal, the most changed one is added, which is that within 4 Å whose 1s level the defect moves most, up or down. In, Ga and Zn count as bonded to O within 2.65, 2.35 and 2.5 Å, and to H within 2.45, 2.2 and 2.25, and H to O within 1.3. An initial-state shift can have the wrong sign beside a defect: in our first 450 or so defects, r²SCAN's hole added 0.4 to 1.0 eV at a hydroxyl, and took 0.3 to 1.0 eV from a metal with trapped electrons, 0.2 ± 0.1 from a hydride's metal and 0.1 ± 0.2 from an O beside a vacancy. Beside a charged defect that was alone, with no free carriers, the shifts would be roughly 0.2 eV higher for each positive charge and lower for each negative one, which can be 100% of them, and that isn't added. The few drawn atoms leave the zero of the shifts with a hole unsure by about 0.04 eV, or 8% of a shift of 0.5 eV. In five defects' cells, a cutoff of 600 eV or four k-points moved r²SCAN's shifts by at most 0.01 eV, or 2% of their mean size. Between gases, such shifts were within about 5% of those of PySCF with all electrons, though each metal had only two or three gases. No larger cell was tried, and no second code has repeated a film. Against hydroxyls' measured O 1s shifts in eight crystalline hydroxides and oxyhydroxides, r²SCAN's were 14% (0.16 eV) off on average, mostly too small, which passes our bar of 25%. LAK's and HSE06's were 12% off. In amorphous InGaZnO₄, ZnGa₂O₄ and ZnAl₂O₄, seven separations of O 1s from a metal's line, less the same in that metal's own oxide, were 92% (0.23 eV) off in r²SCAN, which misses that bar, though the sources themselves scatter by 0.1 to 0.3 eV. The shifts of metal–metal bonds in GaSe and InSe had the right sign and were 33% too small, but are too few for a test. No shift at a vacancy or a hydride was checked."], "members": [{"note": "Its form is shallow in r²SCAN, and may ionise in a larger cell. Its form is of a sort that in HSE06 is almost never as stable as charge +1, except in Ga-rich films with no In.", "r²SCAN": -0.88, "LAK": -0.95, "HSE06": -1.01}, {"note": "Its form is shallow in r²SCAN, and may ionise in a larger cell. Its form is of a sort that in HSE06 is almost never as stable as charge +1, except in Ga-rich films with no In.", "r²SCAN": -0.52, "LAK": -0.57, "HSE06": -0.62}, {"member": "cell 1, site 120, In 20 (3 O)", "note": "Its form is shallow in r²SCAN, and may ionise in a larger cell. Its form is of a sort that in HSE06 is almost never as stable as charge +1, except in Ga-rich films with no In.", "r²SCAN": -0.84, "LAK": -0.82, "HSE06": -0.98}, {"member": "cell 1, site 154, In 21 (3 O)", "note": "Its form is shallow in r²SCAN, and may ionise in a larger cell. Its form leaves a lasting rearrangement of the film. Its form is of a sort that in HSE06 is almost never as stable as charge +1, except in Ga-rich films with no In.", "r²SCAN": -0.33, "LAK": -0.36, "HSE06": -0.39}, {"member": "cell 1, site 154, In 32 (4 O)", "note": "Its form is shallow in r²SCAN, and may ionise in a larger cell. Its form leaves a lasting rearrangement of the film. Its form is of a sort that in HSE06 is almost never as stable as charge +1, except in Ga-rich films with no In.", "r²SCAN": -0.1, "LAK": -0.14, "HSE06": -0.15}, {"member": "cell 1, site 99, In 20 (4 O)", "note": "Its form is shallow in r²SCAN, and may ionise in a larger cell. Its form is of a sort that in HSE06 is almost never as stable as charge +1, except in Ga-rich films with no In.", "r²SCAN": -0.25, "LAK": -0.31, "HSE06": -0.34}, {"member": "cell 1, site 99, In 6 (3 O)", "note": "Its form is shallow in r²SCAN, and may ionise in a larger cell. Its form is of a sort that in HSE06 is almost never as stable as charge +1, except in Ga-rich films with no In.", "r²SCAN": -0.55, "LAK": -0.61, "HSE06": -0.65}, {"member": "cell 2, site 140, In 16 (4 O)", "note": "Its form leaves a lasting rearrangement of the film. Its form is of a sort that in HSE06 is almost never as stable as charge +1, except in Ga-rich films with no In.", "r²SCAN": -0.08, "LAK": -0.1, "HSE06": -0.1}, {"member": "cell 2, site 140, In 8 (4 O)", "note": "Its form leaves a lasting rearrangement of the film. Its form is of a sort that in HSE06 is almost never as stable as charge +1, except in Ga-rich films with no In.", "r²SCAN": -0.06, "LAK": -0.09, "HSE06": -0.08}, {"member": "cell 2, site 143, In 26 (5 O)", "note": "Its form is shallow in r²SCAN, and may ionise in a larger cell. Its form is of a sort that in HSE06 is almost never as stable as charge +1, except in Ga-rich films with no In.", "r²SCAN": -0.71, "LAK": -0.77, "HSE06": -0.83}, {"member": "cell 2, site 143, In 4 (4 O)", "note": "Its form is shallow in r²SCAN, and may ionise in a larger cell. Its form is of a sort that in HSE06 is almost never as stable as charge +1, except in Ga-rich films with no In.", "r²SCAN": -0.74, "LAK": -0.82, "HSE06": -0.85}, {"member": "cell 2, site 145, In 8 (3 O)", "note": "Its form is shallow in r²SCAN, and may ionise in a larger cell. Its form is of a sort that in HSE06 is almost never as stable as charge +1, except in Ga-rich films with no In.", "r²SCAN": -1.15, "LAK": -1.18, "HSE06": -1.31}, {"member": "cell 2, site 148, In 7 (3 O)", "note": "Its form is shallow in r²SCAN, and may ionise in a larger cell. Its form leaves a lasting rearrangement of the film. Its form is of a sort that in HSE06 is almost never as stable as charge +1, except in Ga-rich films with no In.", "r²SCAN": -0.38}, {"member": "cell 3, site 135, In 5 (5 O)", "note": "Its form is shallow in r²SCAN, and may ionise in a larger cell. Its form is of a sort that in HSE06 is almost never as stable as charge +1, except in Ga-rich films with no In.", "r²SCAN": -0.6, "LAK": -0.61, "HSE06": -0.75}, {"member": "cell 3, site 78, In 7 (4 O)", "note": "Its form is shallow in r²SCAN, and may ionise in a larger cell. Its form is of a sort that in HSE06 is almost never as stable as charge +1, except in Ga-rich films with no In.", "r²SCAN": -0.33, "LAK": -0.31, "HSE06": -0.4}, {"member": "cell 3, site 82, In 22 (4 O)", "note": "Its form leaves a lasting rearrangement of the film. Its form is of a sort that in HSE06 is almost never as stable as charge +1, except in Ga-rich films with no In.", "r²SCAN": -0.32, "LAK": -0.38, "HSE06": -0.35}, {"member": "cell 3, site 82, In 28 (4 O)", "note": "Its form leaves a lasting rearrangement of the film. Its form is of a sort that in HSE06 is almost never as stable as charge +1, except in Ga-rich films with no In.", "r²SCAN": -0.03, "LAK": -0.06, "HSE06": -0.04}, {"member": "cell 4, site 103, In 35 (5 O)", "note": "Its form is shallow in r²SCAN, and may ionise in a larger cell. Its form is of a sort that in HSE06 is almost never as stable as charge +1, except in Ga-rich films with no In.", "r²SCAN": -0.26, "HSE06": -0.36}, {"member": "cell 4, site 139, In 29 (3 O)", "note": "Its form is of a sort that in HSE06 is almost never as stable as charge +1, except in Ga-rich films with no In.", "r²SCAN": -0.6, "LAK": -0.63, "HSE06": -0.65}, {"member": "cell 4, site 155, In 0 (4 O)", "note": "Its form is shallow in r²SCAN, and may ionise in a larger cell. Its form leaves a lasting rearrangement of the film. Its form is of a sort that in HSE06 is almost never as stable as charge +1, except in Ga-rich films with no In. Its form relaxes to another structure in HSE06.", "r²SCAN": -0.73, "LAK": -0.79, "HSE06": -0.83}, {"member": "cell 4, site 155, In 11 (4 O)", "note": "Its form is shallow in r²SCAN, and may ionise in a larger cell. Its form leaves a lasting rearrangement of the film. Its form is of a sort that in HSE06 is almost never as stable as charge +1, except in Ga-rich films with no In. Its form relaxes to another structure in HSE06.", "LAK": -0.49, "HSE06": -0.56}, {"member": "cell 4, site 73, In 18 (5 O)", "note": "Its form is shallow in r²SCAN, and may ionise in a larger cell. Its form leaves a lasting rearrangement of the film. Its form is of a sort that in HSE06 is almost never as stable as charge +1, except in Ga-rich films with no In. Its form relaxes to another structure in HSE06.", "LAK": -0.2}, {"member": "cell 4, site 73, In 24 (3 O)", "note": "Its form is shallow in r²SCAN, and may ionise in a larger cell. Its form leaves a lasting rearrangement of the film. Its form is of a sort that in HSE06 is almost never as stable as charge +1, except in Ga-rich films with no In. Its form relaxes to another structure in HSE06.", "r²SCAN": 0.01, "LAK": 0.0, "HSE06": -0.03}, {"member": "cell 5, site 165, In 23 (3 O)", "note": "Its form is of a sort that in HSE06 is almost never as stable as charge +1, except in Ga-rich films with no In.", "r²SCAN": -0.2, "LAK": -0.21, "HSE06": -0.26}, {"member": "cell 5, site 79, In 24 (4 O)", "note": "Its form is shallow in r²SCAN, and may ionise in a larger cell. Its form is of a sort that in HSE06 is almost never as stable as charge +1, except in Ga-rich films with no In.", "r²SCAN": -0.9, "LAK": -0.94, "HSE06": -1.05}, {"member": "cell 5, site 82, In 34 (3 O)", "note": "Its form leaves a lasting rearrangement of the film. Its form is of a sort that in HSE06 is almost never as stable as charge +1, except in Ga-rich films with no In.", "r²SCAN": -0.3, "LAK": -0.3, "HSE06": -0.36}, {"member": "cell 5, site 86, In 11 (3 O)", "note": "Its form is shallow in r²SCAN, and may ionise in a larger cell. Its form leaves a lasting rearrangement of the film. Its form is of a sort that in HSE06 is almost never as stable as charge +1, except in Ga-rich films with no In. Its form relaxes to another structure in HSE06.", "r²SCAN": -0.28, "LAK": -0.28, "HSE06": -0.33}, {"member": "cell 5, site 86, In 2 (5 O)", "note": "Its form is shallow in r²SCAN, and may ionise in a larger cell. Its form leaves a lasting rearrangement of the film. Its form is of a sort that in HSE06 is almost never as stable as charge +1, except in Ga-rich films with no In. Its form relaxes to another structure in HSE06.", "r²SCAN": -0.04, "LAK": -0.04, "HSE06": -0.08}, {"member": "cell 6, site 90, In 30 (4 O)", "note": "Its form leaves a lasting rearrangement of the film. Its form is of a sort that in HSE06 is almost never as stable as charge +1, except in Ga-rich films with no In.", "r²SCAN": -0.04, "LAK": 0.0, "HSE06": -0.08}, {"member": "cell 6, site 99, In 28 (4 O)", "note": "Its form leaves a lasting rearrangement of the film. Its form is of a sort that in HSE06 is almost never as stable as charge +1, except in Ga-rich films with no In.", "r²SCAN": -0.32, "LAK": -0.32, "HSE06": -0.37}, {"member": "cell 7, site 147, In 23 (5 O)", "note": "Its form is shallow in r²SCAN, and may ionise in a larger cell. Its form is of a sort that in HSE06 is almost never as stable as charge +1, except in Ga-rich films with no In.", "r²SCAN": -0.54, "LAK": -0.58, "HSE06": -0.65}, {"member": "cell 7, site 147, In 26 (4 O)", "note": "Its form is shallow in r²SCAN, and may ionise in a larger cell. Its form is of a sort that in HSE06 is almost never as stable as charge +1, except in Ga-rich films with no In.", "r²SCAN": -0.6, "LAK": -0.64, "HSE06": -0.7}, {"member": "cell 7, site 76, In 1 (5 O)", "note": "Its form is shallow in r²SCAN, and may ionise in a larger cell. Its form leaves a lasting rearrangement of the film. Its form is of a sort that in HSE06 is almost never as stable as charge +1, except in Ga-rich films with no In.", "r²SCAN": -0.75, "LAK": -0.76, "HSE06": -0.84}, {"member": "cell 7, site 76, In 11 (4 O)", "note": "Its form is shallow in r²SCAN, and may ionise in a larger cell. Its form leaves a lasting rearrangement of the film. Its form is of a sort that in HSE06 is almost never as stable as charge +1, except in Ga-rich films with no In.", "LAK": -0.49, "HSE06": -0.5}]}, {"quantity": "the In 3d shift of the nearest metal to an H on metal at charge −1, with the hole, in eV", "methods_and_checks": ["Plane-wave PAW DFT in VASP 6.6.1, with the potentials In_d, Ga_d_GW, Zn, O and H, at 450 eV, in a periodic amorphous cell of about 72 metal atoms, made self-consistent at the one k-point (¼, ¼, ¼). Each run begins with a rough one in PBEsol, which in a charged cell gives a BRMIX warning, as it starts from neutral atoms. Every run is a single point at a structure that r²SCAN relaxed in our DFT code, in a cell that a learned potential had quenched. A defect's structure is a minimum from a search about one site. It needn't be the lowest there, nor its charge the stable one. The cell has one defect for about 100 O, and a uniform background cancels any charge. Its O are matched to the perfect film's by the least movement, which also names any vacant site, and a distance from the defect is from the nearest of that site and its H. r²SCAN and LAK are meta-GGAs, and HSE06 is a screened hybrid. A shift is a core electron's binding energy, as XPS sees it, less its element's mean in the perfect cell. An initial-state shift has no hole, and is that of the depth of r²SCAN's 1s level, for the metals too. A shift with the hole comes from the cost in total energy of taking an electron from one atom's O 1s, In 3d, Ga 2p or Zn 2p shell and out of the cell, while the valence electrons relax, without spin, and the atoms and the other core electrons are held. That cost less the 1s level's depth is set against its mean over eight O, or two atoms of that metal, drawn at random from the perfect cell, and the difference is added to the initial-state shift. A defect's cell is aligned with the perfect one on the levels of the half of the atoms that lie furthest from the defect. The atoms described are any hydroxyl's O, the nearest metal to any H on metal and, where electrons are trapped, the nearby metal or pair of metals whose spheres gain most s electrons in r²SCAN. Beside an H, those must also match the metals that hold the electrons in our DFT code. If that leaves no O or no metal, the most changed one is added, which is that within 4 Å whose 1s level the defect moves most, up or down. In, Ga and Zn count as bonded to O within 2.65, 2.35 and 2.5 Å, and to H within 2.45, 2.2 and 2.25, and H to O within 1.3. An initial-state shift can have the wrong sign beside a defect: in our first 450 or so defects, r²SCAN's hole added 0.4 to 1.0 eV at a hydroxyl, and took 0.3 to 1.0 eV from a metal with trapped electrons, 0.2 ± 0.1 from a hydride's metal and 0.1 ± 0.2 from an O beside a vacancy. Beside a charged defect that was alone, with no free carriers, the shifts would be roughly 0.2 eV higher for each positive charge and lower for each negative one, which can be 100% of them, and that isn't added. The few drawn atoms leave the zero of the shifts with a hole unsure by about 0.04 eV, or 8% of a shift of 0.5 eV. In five defects' cells, a cutoff of 600 eV or four k-points moved r²SCAN's shifts by at most 0.01 eV, or 2% of their mean size. Between gases, such shifts were within about 5% of those of PySCF with all electrons, though each metal had only two or three gases. No larger cell was tried, and no second code has repeated a film. Against hydroxyls' measured O 1s shifts in eight crystalline hydroxides and oxyhydroxides, r²SCAN's were 14% (0.16 eV) off on average, mostly too small, which passes our bar of 25%. LAK's and HSE06's were 12% off. In amorphous InGaZnO₄, ZnGa₂O₄ and ZnAl₂O₄, seven separations of O 1s from a metal's line, less the same in that metal's own oxide, were 92% (0.23 eV) off in r²SCAN, which misses that bar, though the sources themselves scatter by 0.1 to 0.3 eV. The shifts of metal–metal bonds in GaSe and InSe had the right sign and were 33% too small, but are too few for a test. No shift at a vacancy or a hydride was checked."], "members": [{"note": "Its form is of a sort that usually isn't the lowest at this charge.", "r²SCAN": -0.02, "LAK": -0.04, "HSE06": -0.06}, {"member": "cell 1, site 154, In 17 (5 O and 1 H)", "note": "Its form is of a sort that usually isn't the lowest at this charge.", "r²SCAN": 0.19, "LAK": 0.21}, {"member": "cell 2, site 143, In 28 (5 O and 1 H)", "note": "Its form leaves a lasting rearrangement of the film. Its form is of a sort that usually isn't the lowest at this charge.", "r²SCAN": -0.15, "LAK": -0.17, "HSE06": -0.17}, {"member": "cell 2, site 148, In 19 (5 O and 1 H)", "note": "Its form leaves a lasting rearrangement of the film. Its form is of a sort that usually isn't the lowest at this charge.", "r²SCAN": -0.19, "LAK": -0.2, "HSE06": -0.21}, {"member": "cell 3, site 135, In 27 (5 O and 1 H)", "note": "Its form is of a sort that usually isn't the lowest at this charge.", "r²SCAN": -0.21, "LAK": -0.21, "HSE06": -0.24}, {"member": "cell 4, site 139, In 32 (5 O and 1 H)", "note": "Its form is of a sort that usually isn't the lowest at this charge.", "LAK": -0.46, "HSE06": -0.5}, {"member": "cell 6, site 90, In 26 (4 O and 1 H)", "note": "Its form leaves a lasting rearrangement of the film. Its form is of a sort that usually isn't the lowest at this charge.", "r²SCAN": -0.13, "LAK": -0.15}, {"member": "cell 6, site 99, In 0 (4 O and 1 H)", "note": "Its form is of a sort that usually isn't the lowest at this charge."}, {"member": "cell 7, site 103, In 5 (4 O and 1 H)", "note": "Its form is of a sort that usually isn't the lowest at this charge.", "r²SCAN": 0.07, "LAK": 0.08, "HSE06": 0.07}, {"member": "cell 7, site 147, In 26 (5 O and 1 H)", "note": "Its form is of a sort that usually isn't the lowest at this charge.", "r²SCAN": -0.03, "LAK": -0.02, "HSE06": -0.04}]}, {"quantity": "the O 1s shift of a hydroxyl's O at charge +1, with the hole, in eV", "methods_and_checks": ["Plane-wave PAW DFT in VASP 6.6.1, with the potentials In_d, Ga_d_GW, Zn, O and H, at 450 eV, in a periodic amorphous cell of about 72 metal atoms, made self-consistent at the one k-point (¼, ¼, ¼). Each run begins with a rough one in PBEsol, which in a charged cell gives a BRMIX warning, as it starts from neutral atoms. Every run is a single point at a structure that r²SCAN relaxed in our DFT code, in a cell that a learned potential had quenched. A defect's structure is a minimum from a search about one site. It needn't be the lowest there, nor its charge the stable one. The cell has one defect for about 100 O, and a uniform background cancels any charge. Its O are matched to the perfect film's by the least movement, which also names any vacant site, and a distance from the defect is from the nearest of that site and its H. r²SCAN and LAK are meta-GGAs, and HSE06 is a screened hybrid. A shift is a core electron's binding energy, as XPS sees it, less its element's mean in the perfect cell. An initial-state shift has no hole, and is that of the depth of r²SCAN's 1s level, for the metals too. A shift with the hole comes from the cost in total energy of taking an electron from one atom's O 1s, In 3d, Ga 2p or Zn 2p shell and out of the cell, while the valence electrons relax, without spin, and the atoms and the other core electrons are held. That cost less the 1s level's depth is set against its mean over eight O, or two atoms of that metal, drawn at random from the perfect cell, and the difference is added to the initial-state shift. A defect's cell is aligned with the perfect one on the levels of the half of the atoms that lie furthest from the defect. The atoms described are any hydroxyl's O, the nearest metal to any H on metal and, where electrons are trapped, the nearby metal or pair of metals whose spheres gain most s electrons in r²SCAN. Beside an H, those must also match the metals that hold the electrons in our DFT code. If that leaves no O or no metal, the most changed one is added, which is that within 4 Å whose 1s level the defect moves most, up or down. In, Ga and Zn count as bonded to O within 2.65, 2.35 and 2.5 Å, and to H within 2.45, 2.2 and 2.25, and H to O within 1.3. An initial-state shift can have the wrong sign beside a defect: in our first 450 or so defects, r²SCAN's hole added 0.4 to 1.0 eV at a hydroxyl, and took 0.3 to 1.0 eV from a metal with trapped electrons, 0.2 ± 0.1 from a hydride's metal and 0.1 ± 0.2 from an O beside a vacancy. Beside a charged defect that was alone, with no free carriers, the shifts would be roughly 0.2 eV higher for each positive charge and lower for each negative one, which can be 100% of them, and that isn't added. The few drawn atoms leave the zero of the shifts with a hole unsure by about 0.04 eV, or 8% of a shift of 0.5 eV. In five defects' cells, a cutoff of 600 eV or four k-points moved r²SCAN's shifts by at most 0.01 eV, or 2% of their mean size. Between gases, such shifts were within about 5% of those of PySCF with all electrons, though each metal had only two or three gases. No larger cell was tried, and no second code has repeated a film. Against hydroxyls' measured O 1s shifts in eight crystalline hydroxides and oxyhydroxides, r²SCAN's were 14% (0.16 eV) off on average, mostly too small, which passes our bar of 25%. LAK's and HSE06's were 12% off. In amorphous InGaZnO₄, ZnGa₂O₄ and ZnAl₂O₄, seven separations of O 1s from a metal's line, less the same in that metal's own oxide, were 92% (0.23 eV) off in r²SCAN, which misses that bar, though the sources themselves scatter by 0.1 to 0.3 eV. The shifts of metal–metal bonds in GaSe and InSe had the right sign and were 33% too small, but are too few for a test. No shift at a vacancy or a hydride was checked."], "members": [{"member": "cell 1, site 120, O 120 (In2Zn)", "note": "Its form leaves a lasting rearrangement of the film.", "r²SCAN": 1.62, "LAK": 1.75, "HSE06": 1.61}, {"member": "cell 1, site 154, O 105 (In2Zn)", "r²SCAN": 1.22, "LAK": 1.31, "HSE06": 1.22}, {"member": "cell 1, site 99, O 111 (In2Zn)", "r²SCAN": 1.63, "LAK": 1.79, "HSE06": 1.62}, {"member": "cell 2, site 140, O 149 (Zn3)", "r²SCAN": 0.76, "LAK": 0.85, "HSE06": 0.74}, {"member": "cell 2, site 143, O 118 (InZn2)", "r²SCAN": 1.96, "LAK": 2.11, "HSE06": 2.0}, {"member": "cell 2, site 145, O 127 (In3)", "LAK": 2.03, "HSE06": 1.89}, {"member": "cell 2, site 148, O 162 (InGaZn)", "r²SCAN": 1.47, "LAK": 1.6, "HSE06": 1.5}, {"member": "cell 3, site 132, O 81 (In2Zn)", "r²SCAN": 1.47, "LAK": 1.61, "HSE06": 1.48}, {"member": "cell 3, site 135, O 143 (In2Zn)", "r²SCAN": 0.89, "LAK": 1.04, "HSE06": 0.87}, {"member": "cell 3, site 78, O 91 (InZn)", "r²SCAN": 1.28, "HSE06": 1.28}, {"member": "cell 3, site 82, O 100 (In2)", "r²SCAN": 1.07, "LAK": 1.23, "HSE06": 1.08}, {"member": "cell 4, site 103, O 163 (In2Zn)", "note": "Its form leaves a lasting rearrangement of the film.", "r²SCAN": 2.06, "LAK": 2.21, "HSE06": 2.1}, {"member": "cell 4, site 139, O 81 (GaZn)", "note": "Its form lies over another that a wider search found at its site.", "r²SCAN": 1.69, "HSE06": 1.7}, {"member": "cell 4, site 155, O 96 (In3)", "r²SCAN": 1.34, "LAK": 1.47, "HSE06": 1.35}, {"member": "cell 4, site 73, O 142 (In3)", "r²SCAN": 1.23, "LAK": 1.34, "HSE06": 1.25}, {"member": "cell 5, site 165, O 105 (GaZn2)", "r²SCAN": 1.36, "HSE06": 1.35}, {"member": "cell 5, site 79, O 149 (InGaZn)", "note": "Its form relaxes to another structure in HSE06.", "r²SCAN": 1.78, "LAK": 1.91, "HSE06": 1.8}, {"member": "cell 5, site 82, O 82 (In3)", "r²SCAN": 1.38, "LAK": 1.54, "HSE06": 1.39}, {"member": "cell 5, site 86, O 123 (In3)", "note": "Its form leaves a lasting rearrangement of the film.", "LAK": 2.15}, {"member": "cell 6, site 148, O 120 (InGa)", "note": "Its form leaves a lasting rearrangement of the film.", "r²SCAN": 0.77, "LAK": 0.88, "HSE06": 0.76}, {"member": "cell 6, site 90, O 90 (In2)", "note": "Its form relaxes to another structure in HSE06."}, {"member": "cell 6, site 99, O 129 (InZn)", "r²SCAN": 0.99, "LAK": 1.15, "HSE06": 0.98}, {"member": "cell 7, site 103, O 81 (In2Zn)", "HSE06": 1.68}, {"member": "cell 7, site 112, O 93 (In2Zn)", "r²SCAN": 1.18, "LAK": 1.28, "HSE06": 1.19}, {"member": "cell 7, site 147, O 114 (In3)", "r²SCAN": 1.47, "LAK": 1.63, "HSE06": 1.5}, {"member": "cell 7, site 76, O 139 (Zn2)", "note": "Its form lies over another that a wider search found at its site.", "r²SCAN": 1.38, "LAK": 1.53, "HSE06": 1.38}, {"member": "cell 7, site 76, from a later search, O 139 (Zn3)", "r²SCAN": 1.84, "LAK": 1.97}]}, {"quantity": "the O 1s shift of a hydroxyl's O at charge −1 (with two electrons trapped on metals), with the hole, in eV", "methods_and_checks": ["Plane-wave PAW DFT in VASP 6.6.1, with the potentials In_d, Ga_d_GW, Zn, O and H, at 450 eV, in a periodic amorphous cell of about 72 metal atoms, made self-consistent at the one k-point (¼, ¼, ¼). Each run begins with a rough one in PBEsol, which in a charged cell gives a BRMIX warning, as it starts from neutral atoms. Every run is a single point at a structure that r²SCAN relaxed in our DFT code, in a cell that a learned potential had quenched. A defect's structure is a minimum from a search about one site. It needn't be the lowest there, nor its charge the stable one. The cell has one defect for about 100 O, and a uniform background cancels any charge. Its O are matched to the perfect film's by the least movement, which also names any vacant site, and a distance from the defect is from the nearest of that site and its H. r²SCAN and LAK are meta-GGAs, and HSE06 is a screened hybrid. A shift is a core electron's binding energy, as XPS sees it, less its element's mean in the perfect cell. An initial-state shift has no hole, and is that of the depth of r²SCAN's 1s level, for the metals too. A shift with the hole comes from the cost in total energy of taking an electron from one atom's O 1s, In 3d, Ga 2p or Zn 2p shell and out of the cell, while the valence electrons relax, without spin, and the atoms and the other core electrons are held. That cost less the 1s level's depth is set against its mean over eight O, or two atoms of that metal, drawn at random from the perfect cell, and the difference is added to the initial-state shift. A defect's cell is aligned with the perfect one on the levels of the half of the atoms that lie furthest from the defect. The atoms described are any hydroxyl's O, the nearest metal to any H on metal and, where electrons are trapped, the nearby metal or pair of metals whose spheres gain most s electrons in r²SCAN. Beside an H, those must also match the metals that hold the electrons in our DFT code. If that leaves no O or no metal, the most changed one is added, which is that within 4 Å whose 1s level the defect moves most, up or down. In, Ga and Zn count as bonded to O within 2.65, 2.35 and 2.5 Å, and to H within 2.45, 2.2 and 2.25, and H to O within 1.3. An initial-state shift can have the wrong sign beside a defect: in our first 450 or so defects, r²SCAN's hole added 0.4 to 1.0 eV at a hydroxyl, and took 0.3 to 1.0 eV from a metal with trapped electrons, 0.2 ± 0.1 from a hydride's metal and 0.1 ± 0.2 from an O beside a vacancy. Beside a charged defect that was alone, with no free carriers, the shifts would be roughly 0.2 eV higher for each positive charge and lower for each negative one, which can be 100% of them, and that isn't added. The few drawn atoms leave the zero of the shifts with a hole unsure by about 0.04 eV, or 8% of a shift of 0.5 eV. In five defects' cells, a cutoff of 600 eV or four k-points moved r²SCAN's shifts by at most 0.01 eV, or 2% of their mean size. Between gases, such shifts were within about 5% of those of PySCF with all electrons, though each metal had only two or three gases. No larger cell was tried, and no second code has repeated a film. Against hydroxyls' measured O 1s shifts in eight crystalline hydroxides and oxyhydroxides, r²SCAN's were 14% (0.16 eV) off on average, mostly too small, which passes our bar of 25%. LAK's and HSE06's were 12% off. In amorphous InGaZnO₄, ZnGa₂O₄ and ZnAl₂O₄, seven separations of O 1s from a metal's line, less the same in that metal's own oxide, were 92% (0.23 eV) off in r²SCAN, which misses that bar, though the sources themselves scatter by 0.1 to 0.3 eV. The shifts of metal–metal bonds in GaSe and InSe had the right sign and were 33% too small, but are too few for a test. No shift at a vacancy or a hydride was checked."], "members": [{"note": "Its form is shallow in r²SCAN, and may ionise in a larger cell. Its form is of a sort that in HSE06 is almost never as stable as charge +1, except in Ga-rich films with no In.", "r²SCAN": 1.5, "LAK": 1.63, "HSE06": 1.47}, {"member": "cell 1, site 120, O 141 (InZn)", "note": "Its form is shallow in r²SCAN, and may ionise in a larger cell. Its form is of a sort that in HSE06 is almost never as stable as charge +1, except in Ga-rich films with no In.", "r²SCAN": 0.88, "LAK": 0.98, "HSE06": 0.83}, {"member": "cell 1, site 154, O 161 (InZn)", "note": "Its form is shallow in r²SCAN, and may ionise in a larger cell. Its form leaves a lasting rearrangement of the film. Its form is of a sort that in HSE06 is almost never as stable as charge +1, except in Ga-rich films with no In.", "r²SCAN": 0.42, "LAK": 0.48, "HSE06": 0.37}, {"member": "cell 1, site 99, O 92 (In2Zn)", "note": "Its form is shallow in r²SCAN, and may ionise in a larger cell. Its form is of a sort that in HSE06 is almost never as stable as charge +1, except in Ga-rich films with no In.", "r²SCAN": 1.52, "LAK": 1.64, "HSE06": 1.52}, {"member": "cell 2, site 140, O 154 (InGa)", "note": "Its form leaves a lasting rearrangement of the film. Its form is of a sort that in HSE06 is almost never as stable as charge +1, except in Ga-rich films with no In.", "r²SCAN": 1.42, "LAK": 1.57, "HSE06": 1.42}, {"member": "cell 2, site 143, O 94 (In2Zn)", "note": "Its form is shallow in r²SCAN, and may ionise in a larger cell. Its form is of a sort that in HSE06 is almost never as stable as charge +1, except in Ga-rich films with no In.", "r²SCAN": 1.95, "LAK": 2.12}, {"member": "cell 2, site 145, O 159 (InGa)", "note": "Its form is shallow in r²SCAN, and may ionise in a larger cell. Its form is of a sort that in HSE06 is almost never as stable as charge +1, except in Ga-rich films with no In.", "LAK": 1.63, "HSE06": 1.56}, {"member": "cell 2, site 148, O 162 (GaZn)", "note": "Its form is shallow in r²SCAN, and may ionise in a larger cell. Its form leaves a lasting rearrangement of the film. Its form is of a sort that in HSE06 is almost never as stable as charge +1, except in Ga-rich films with no In.", "r²SCAN": 1.2, "LAK": 1.31, "HSE06": 1.2}, {"member": "cell 3, site 132, O 160 (InZn2)", "note": "Its form is of a sort that in HSE06 is almost never as stable as charge +1, except in Ga-rich films with no In.", "r²SCAN": 0.83, "LAK": 0.93, "HSE06": 0.78}, {"member": "cell 3, site 135, O 102 (InGaZn)", "note": "Its form is shallow in r²SCAN, and may ionise in a larger cell. Its form is of a sort that in HSE06 is almost never as stable as charge +1, except in Ga-rich films with no In.", "r²SCAN": 2.4, "LAK": 2.48, "HSE06": 2.4}, {"member": "cell 3, site 78, O 91 (In2Zn)", "note": "Its form is shallow in r²SCAN, and may ionise in a larger cell. Its form is of a sort that in HSE06 is almost never as stable as charge +1, except in Ga-rich films with no In.", "r²SCAN": 0.76, "LAK": 0.92, "HSE06": 0.7}, {"member": "cell 3, site 82, O 86 (In2Zn)", "note": "Its form leaves a lasting rearrangement of the film. Its form is of a sort that in HSE06 is almost never as stable as charge +1, except in Ga-rich films with no In.", "r²SCAN": 1.79, "LAK": 1.94, "HSE06": 1.8}, {"member": "cell 4, site 103, O 130 (In3)", "note": "Its form is shallow in r²SCAN, and may ionise in a larger cell. Its form is of a sort that in HSE06 is almost never as stable as charge +1, except in Ga-rich films with no In.", "r²SCAN": 1.38, "LAK": 1.54, "HSE06": 1.37}, {"member": "cell 4, site 139, O 105 (In2)", "note": "Its form is of a sort that in HSE06 is almost never as stable as charge +1, except in Ga-rich films with no In.", "r²SCAN": 0.51, "LAK": 0.59, "HSE06": 0.49}, {"member": "cell 4, site 155, O 145 (In2)", "note": "Its form is shallow in r²SCAN, and may ionise in a larger cell. Its form leaves a lasting rearrangement of the film. Its form is of a sort that in HSE06 is almost never as stable as charge +1, except in Ga-rich films with no In. Its form relaxes to another structure in HSE06.", "r²SCAN": 1.06, "LAK": 1.2, "HSE06": 1.07}, {"member": "cell 4, site 73, O 88 (In2Zn)", "note": "Its form is shallow in r²SCAN, and may ionise in a larger cell. Its form leaves a lasting rearrangement of the film. Its form is of a sort that in HSE06 is almost never as stable as charge +1, except in Ga-rich films with no In. Its form relaxes to another structure in HSE06."}, {"member": "cell 5, site 165, O 102 (InZn2)", "note": "Its form is of a sort that in HSE06 is almost never as stable as charge +1, except in Ga-rich films with no In.", "r²SCAN": 0.79, "LAK": 0.88, "HSE06": 0.76}, {"member": "cell 5, site 79, O 149 (InGaZn)", "note": "Its form is shallow in r²SCAN, and may ionise in a larger cell. Its form is of a sort that in HSE06 is almost never as stable as charge +1, except in Ga-rich films with no In.", "r²SCAN": 1.61, "LAK": 1.73, "HSE06": 1.6}, {"note": "Its form leaves a lasting rearrangement of the film. Its form is of a sort that in HSE06 is almost never as stable as charge +1, except in Ga-rich films with no In.", "r²SCAN": 1.28, "HSE06": 1.28}, {"member": "cell 5, site 86, O 111 (In2Zn)", "note": "Its form is shallow in r²SCAN, and may ionise in a larger cell. Its form leaves a lasting rearrangement of the film. Its form is of a sort that in HSE06 is almost never as stable as charge +1, except in Ga-rich films with no In. Its form relaxes to another structure in HSE06.", "LAK": 1.55, "HSE06": 1.42}, {"note": "Its form is shallow in r²SCAN, and may ionise in a larger cell. Its form lies over another that a wider search found at its site. Its form is of a sort that in HSE06 is almost never as stable as charge +1, except in Ga-rich films with no In.", "LAK": 1.62, "HSE06": 1.44}, {"member": "cell 6, site 90, O 162 (InZn2)", "note": "Its form leaves a lasting rearrangement of the film. Its form is of a sort that in HSE06 is almost never as stable as charge +1, except in Ga-rich films with no In.", "r²SCAN": 1.24, "LAK": 1.31, "HSE06": 1.23}, {"member": "cell 6, site 94, O 80 (In2Zn)", "note": "Its form is shallow in r²SCAN, and may ionise in a larger cell. Its form is of a sort that in HSE06 is almost never as stable as charge +1, except in Ga-rich films with no In.", "r²SCAN": 0.59, "LAK": 0.65, "HSE06": 0.49}, {"member": "cell 6, site 99, O 129 (In2Zn)", "note": "Its form leaves a lasting rearrangement of the film. Its form is of a sort that in HSE06 is almost never as stable as charge +1, except in Ga-rich films with no In.", "r²SCAN": 1.38, "LAK": 1.53, "HSE06": 1.38}, {"member": "cell 7, site 103, O 144 (InGa)", "note": "Its form is shallow in r²SCAN, and may ionise in a larger cell. Its form lies over another that a wider search found at its site. Its form is of a sort that in HSE06 is almost never as stable as charge +1, except in Ga-rich films with no In.", "r²SCAN": 1.52, "LAK": 1.64, "HSE06": 1.53}, {"member": "cell 7, site 112, O 138 (InGaZn)", "note": "Its form is shallow in r²SCAN, and may ionise in a larger cell. Its form lies over another that a wider search found at its site. Its form is of a sort that in HSE06 is almost never as stable as charge +1, except in Ga-rich films with no In.", "r²SCAN": 1.75, "LAK": 1.87, "HSE06": 1.75}, {"member": "cell 7, site 147, O 147 (In2Ga)", "note": "Its form is shallow in r²SCAN, and may ionise in a larger cell. Its form is of a sort that in HSE06 is almost never as stable as charge +1, except in Ga-rich films with no In.", "r²SCAN": 1.06, "LAK": 1.14, "HSE06": 1.03}, {"member": "cell 7, site 76, O 139 (Zn2)", "note": "Its form is shallow in r²SCAN, and may ionise in a larger cell. Its form leaves a lasting rearrangement of the film. Its form is of a sort that in HSE06 is almost never as stable as charge +1, except in Ga-rich films with no In.", "r²SCAN": 1.2, "LAK": 1.32, "HSE06": 1.16}]}, {"quantity": "the O 1s shift of the most changed O within 4 Å at charge −1, with the hole, in eV", "methods_and_checks": ["Plane-wave PAW DFT in VASP 6.6.1, with the potentials In_d, Ga_d_GW, Zn, O and H, at 450 eV, in a periodic amorphous cell of about 72 metal atoms, made self-consistent at the one k-point (¼, ¼, ¼). Each run begins with a rough one in PBEsol, which in a charged cell gives a BRMIX warning, as it starts from neutral atoms. Every run is a single point at a structure that r²SCAN relaxed in our DFT code, in a cell that a learned potential had quenched. A defect's structure is a minimum from a search about one site. It needn't be the lowest there, nor its charge the stable one. The cell has one defect for about 100 O, and a uniform background cancels any charge. Its O are matched to the perfect film's by the least movement, which also names any vacant site, and a distance from the defect is from the nearest of that site and its H. r²SCAN and LAK are meta-GGAs, and HSE06 is a screened hybrid. A shift is a core electron's binding energy, as XPS sees it, less its element's mean in the perfect cell. An initial-state shift has no hole, and is that of the depth of r²SCAN's 1s level, for the metals too. A shift with the hole comes from the cost in total energy of taking an electron from one atom's O 1s, In 3d, Ga 2p or Zn 2p shell and out of the cell, while the valence electrons relax, without spin, and the atoms and the other core electrons are held. That cost less the 1s level's depth is set against its mean over eight O, or two atoms of that metal, drawn at random from the perfect cell, and the difference is added to the initial-state shift. A defect's cell is aligned with the perfect one on the levels of the half of the atoms that lie furthest from the defect. The atoms described are any hydroxyl's O, the nearest metal to any H on metal and, where electrons are trapped, the nearby metal or pair of metals whose spheres gain most s electrons in r²SCAN. Beside an H, those must also match the metals that hold the electrons in our DFT code. If that leaves no O or no metal, the most changed one is added, which is that within 4 Å whose 1s level the defect moves most, up or down. In, Ga and Zn count as bonded to O within 2.65, 2.35 and 2.5 Å, and to H within 2.45, 2.2 and 2.25, and H to O within 1.3. An initial-state shift can have the wrong sign beside a defect: in our first 450 or so defects, r²SCAN's hole added 0.4 to 1.0 eV at a hydroxyl, and took 0.3 to 1.0 eV from a metal with trapped electrons, 0.2 ± 0.1 from a hydride's metal and 0.1 ± 0.2 from an O beside a vacancy. Beside a charged defect that was alone, with no free carriers, the shifts would be roughly 0.2 eV higher for each positive charge and lower for each negative one, which can be 100% of them, and that isn't added. The few drawn atoms leave the zero of the shifts with a hole unsure by about 0.04 eV, or 8% of a shift of 0.5 eV. In five defects' cells, a cutoff of 600 eV or four k-points moved r²SCAN's shifts by at most 0.01 eV, or 2% of their mean size. Between gases, such shifts were within about 5% of those of PySCF with all electrons, though each metal had only two or three gases. No larger cell was tried, and no second code has repeated a film. Against hydroxyls' measured O 1s shifts in eight crystalline hydroxides and oxyhydroxides, r²SCAN's were 14% (0.16 eV) off on average, mostly too small, which passes our bar of 25%. LAK's and HSE06's were 12% off. In amorphous InGaZnO₄, ZnGa₂O₄ and ZnAl₂O₄, seven separations of O 1s from a metal's line, less the same in that metal's own oxide, were 92% (0.23 eV) off in r²SCAN, which misses that bar, though the sources themselves scatter by 0.1 to 0.3 eV. The shifts of metal–metal bonds in GaSe and InSe had the right sign and were 33% too small, but are too few for a test. No shift at a vacancy or a hydride was checked."], "members": [{"note": "Its form is of a sort that usually isn't the lowest at this charge.", "r²SCAN": 0.17, "LAK": 0.15, "HSE06": 0.14}, {"member": "cell 1, site 120, O 139 (In2Zn2)", "note": "Its form is of a sort that usually isn't the lowest at this charge.", "r²SCAN": -0.24, "HSE06": -0.3}, {"member": "cell 1, site 154, O 89 (Ga3)", "note": "Its form is of a sort that usually isn't the lowest at this charge.", "r²SCAN": -0.06, "LAK": -0.09, "HSE06": -0.08}, {"member": "cell 1, site 99, O 88 (In2Ga)", "note": "Its form leaves a lasting rearrangement of the film. Its form is of a sort that usually isn't the lowest at this charge.", "r²SCAN": -0.03, "LAK": -0.04, "HSE06": -0.04}, {"member": "cell 2, site 140, O 153 (In2Ga)", "note": "Its form leaves a lasting rearrangement of the film. Its form is of a sort that usually isn't the lowest at this charge.", "LAK": -0.23, "HSE06": -0.25}, {"member": "cell 2, site 143, O 166 (In2Ga)", "note": "Its form leaves a lasting rearrangement of the film. Its form is of a sort that usually isn't the lowest at this charge.", "r²SCAN": 0.04, "LAK": 0.07, "HSE06": 0.05}, {"member": "cell 2, site 145, O 91 (InGaZn2)", "note": "Its form leaves a lasting rearrangement of the film. Its form is of a sort that usually isn't the lowest at this charge. Its form relaxes to another structure in HSE06.", "r²SCAN": 0.09, "LAK": 0.06}, {"member": "cell 2, site 148, O 82 (In3)", "note": "Its form leaves a lasting rearrangement of the film. Its form is of a sort that usually isn't the lowest at this charge.", "r²SCAN": -0.77, "LAK": -0.75, "HSE06": -0.77}, {"member": "cell 3, site 132, O 160 (InZn3)", "note": "Its form leaves a lasting rearrangement of the film. Its form is of a sort that usually isn't the lowest at this charge.", "r²SCAN": -0.64, "LAK": -0.66, "HSE06": -0.69}, {"member": "cell 3, site 135, O 165 (In2Ga)", "note": "Its form is of a sort that usually isn't the lowest at this charge.", "r²SCAN": -0.24, "HSE06": -0.26}, {"member": "cell 3, site 78, O 110 (InGaZn)", "note": "Its form is of a sort that usually isn't the lowest at this charge.", "r²SCAN": -0.65, "LAK": -0.68, "HSE06": -0.7}, {"member": "cell 3, site 82, O 159 (In2Ga)", "note": "Its form is of a sort that usually isn't the lowest at this charge. Its form relaxes to another structure in HSE06.", "r²SCAN": -0.53, "LAK": -0.51, "HSE06": -0.55}, {"member": "cell 4, site 103, O 127 (In2Zn)", "note": "Its form is of a sort that usually isn't the lowest at this charge.", "r²SCAN": -0.4, "HSE06": -0.42}, {"member": "cell 4, site 139, O 99 (InZn3)", "note": "Its form is of a sort that usually isn't the lowest at this charge.", "r²SCAN": -0.25, "LAK": -0.29, "HSE06": -0.32}, {"member": "cell 4, site 155, O 124 (In3Zn)", "note": "Its form is of a sort that usually isn't the lowest at this charge."}, {"member": "cell 4, site 73, O 104 (In3Ga)", "note": "Its form is of a sort that usually isn't the lowest at this charge.", "r²SCAN": 0.05, "LAK": 0.01, "HSE06": 0.07}, {"member": "cell 5, site 165, O 118 (In2Zn)", "note": "Its form is of a sort that usually isn't the lowest at this charge.", "r²SCAN": -0.14, "LAK": -0.14, "HSE06": -0.14}, {"member": "cell 5, site 79, O 112 (GaZn2)", "note": "Its form is of a sort that usually isn't the lowest at this charge.", "r²SCAN": 0.07, "LAK": 0.06, "HSE06": 0.03}, {"member": "cell 5, site 82, O 119 (In2Zn)", "note": "Its form is of a sort that usually isn't the lowest at this charge.", "r²SCAN": -0.78, "LAK": -0.78, "HSE06": -0.8}, {"member": "cell 5, site 86, O 164 (In2Ga)", "note": "Its form is of a sort that usually isn't the lowest at this charge.", "r²SCAN": 0.14, "LAK": 0.14, "HSE06": 0.19}, {"member": "cell 6, site 148, O 141 (InGa2)", "note": "Its form is of a sort that usually isn't the lowest at this charge.", "r²SCAN": 0.31, "LAK": 0.33, "HSE06": 0.32}, {"member": "cell 6, site 90, O 131 (In3Zn)", "note": "Its form leaves a lasting rearrangement of the film. Its form is of a sort that usually isn't the lowest at this charge.", "r²SCAN": -0.48, "LAK": -0.51, "HSE06": -0.5}, {"member": "cell 6, site 94, O 147 (In2GaZn)", "note": "Its form is of a sort that usually isn't the lowest at this charge.", "r²SCAN": -0.23, "LAK": -0.26, "HSE06": -0.25}, {"member": "cell 6, site 99, O 115 (In2Zn)", "note": "Its form is of a sort that usually isn't the lowest at this charge.", "r²SCAN": -0.82, "LAK": -0.85, "HSE06": -0.86}, {"member": "cell 7, site 103, O 102 (In2Ga)", "note": "Its form is of a sort that usually isn't the lowest at this charge.", "r²SCAN": -0.24, "LAK": -0.24, "HSE06": -0.23}, {"member": "cell 7, site 112, O 161 (In3)", "note": "Its form is of a sort that usually isn't the lowest at this charge.", "r²SCAN": -0.54, "LAK": -0.54, "HSE06": -0.53}, {"member": "cell 7, site 147, O 147 (In3Ga)", "note": "Its form is of a sort that usually isn't the lowest at this charge.", "r²SCAN": 0.21}, {"member": "cell 7, site 76, O 83 (InGaZn)", "note": "Its form leaves a lasting rearrangement of the film. Its form is of a sort that usually isn't the lowest at this charge.", "r²SCAN": 0.2, "LAK": 0.23, "HSE06": 0.2}]}, {"quantity": "the Zn 2p shift of the nearest metal to an H on metal at charge −1, with the hole, in eV", "methods_and_checks": ["Plane-wave PAW DFT in VASP 6.6.1, with the potentials In_d, Ga_d_GW, Zn, O and H, at 450 eV, in a periodic amorphous cell of about 72 metal atoms, made self-consistent at the one k-point (¼, ¼, ¼). Each run begins with a rough one in PBEsol, which in a charged cell gives a BRMIX warning, as it starts from neutral atoms. Every run is a single point at a structure that r²SCAN relaxed in our DFT code, in a cell that a learned potential had quenched. A defect's structure is a minimum from a search about one site. It needn't be the lowest there, nor its charge the stable one. The cell has one defect for about 100 O, and a uniform background cancels any charge. Its O are matched to the perfect film's by the least movement, which also names any vacant site, and a distance from the defect is from the nearest of that site and its H. r²SCAN and LAK are meta-GGAs, and HSE06 is a screened hybrid. A shift is a core electron's binding energy, as XPS sees it, less its element's mean in the perfect cell. An initial-state shift has no hole, and is that of the depth of r²SCAN's 1s level, for the metals too. A shift with the hole comes from the cost in total energy of taking an electron from one atom's O 1s, In 3d, Ga 2p or Zn 2p shell and out of the cell, while the valence electrons relax, without spin, and the atoms and the other core electrons are held. That cost less the 1s level's depth is set against its mean over eight O, or two atoms of that metal, drawn at random from the perfect cell, and the difference is added to the initial-state shift. A defect's cell is aligned with the perfect one on the levels of the half of the atoms that lie furthest from the defect. The atoms described are any hydroxyl's O, the nearest metal to any H on metal and, where electrons are trapped, the nearby metal or pair of metals whose spheres gain most s electrons in r²SCAN. Beside an H, those must also match the metals that hold the electrons in our DFT code. If that leaves no O or no metal, the most changed one is added, which is that within 4 Å whose 1s level the defect moves most, up or down. In, Ga and Zn count as bonded to O within 2.65, 2.35 and 2.5 Å, and to H within 2.45, 2.2 and 2.25, and H to O within 1.3. An initial-state shift can have the wrong sign beside a defect: in our first 450 or so defects, r²SCAN's hole added 0.4 to 1.0 eV at a hydroxyl, and took 0.3 to 1.0 eV from a metal with trapped electrons, 0.2 ± 0.1 from a hydride's metal and 0.1 ± 0.2 from an O beside a vacancy. Beside a charged defect that was alone, with no free carriers, the shifts would be roughly 0.2 eV higher for each positive charge and lower for each negative one, which can be 100% of them, and that isn't added. The few drawn atoms leave the zero of the shifts with a hole unsure by about 0.04 eV, or 8% of a shift of 0.5 eV. In five defects' cells, a cutoff of 600 eV or four k-points moved r²SCAN's shifts by at most 0.01 eV, or 2% of their mean size. Between gases, such shifts were within about 5% of those of PySCF with all electrons, though each metal had only two or three gases. No larger cell was tried, and no second code has repeated a film. Against hydroxyls' measured O 1s shifts in eight crystalline hydroxides and oxyhydroxides, r²SCAN's were 14% (0.16 eV) off on average, mostly too small, which passes our bar of 25%. LAK's and HSE06's were 12% off. In amorphous InGaZnO₄, ZnGa₂O₄ and ZnAl₂O₄, seven separations of O 1s from a metal's line, less the same in that metal's own oxide, were 92% (0.23 eV) off in r²SCAN, which misses that bar, though the sources themselves scatter by 0.1 to 0.3 eV. The shifts of metal–metal bonds in GaSe and InSe had the right sign and were 33% too small, but are too few for a test. No shift at a vacancy or a hydride was checked."], "members": [{"member": "cell 1, site 120, Zn 51 (4 O and 1 H)", "note": "Its form is of a sort that usually isn't the lowest at this charge.", "r²SCAN": -0.13, "HSE06": -0.18}, {"member": "cell 1, site 99, Zn 69 (4 O and 1 H)", "note": "Its form leaves a lasting rearrangement of the film. Its form is of a sort that usually isn't the lowest at this charge.", "r²SCAN": 0.53, "LAK": 0.54, "HSE06": 0.55}, {"member": "cell 2, site 140, Zn 64 (4 O and 1 H)", "note": "Its form leaves a lasting rearrangement of the film. Its form is of a sort that usually isn't the lowest at this charge.", "r²SCAN": 0.06, "LAK": 0.06, "HSE06": 0.06}, {"member": "cell 2, site 145, Zn 60 (3 O and 1 H)", "note": "Its form leaves a lasting rearrangement of the film. Its form is of a sort that usually isn't the lowest at this charge. Its form relaxes to another structure in HSE06.", "r²SCAN": 0.03, "LAK": 0.04, "HSE06": 0.02}, {"member": "cell 3, site 78, Zn 53 (4 O and 1 H)", "note": "Its form is of a sort that usually isn't the lowest at this charge.", "r²SCAN": -0.36, "LAK": -0.37, "HSE06": -0.42}, {"member": "cell 4, site 103, Zn 68 (3 O and 1 H)", "note": "Its form is of a sort that usually isn't the lowest at this charge.", "LAK": -0.14, "HSE06": -0.14}, {"member": "cell 4, site 155, Zn 51 (4 O and 1 H)", "note": "Its form is of a sort that usually isn't the lowest at this charge.", "r²SCAN": 0.21, "LAK": 0.2, "HSE06": 0.2}, {"member": "cell 5, site 165, Zn 48 (4 O and 1 H)", "note": "Its form is of a sort that usually isn't the lowest at this charge.", "r²SCAN": 0.25, "HSE06": 0.21}, {"member": "cell 5, site 79, Zn 62 (3 O and 1 H)", "note": "Its form is of a sort that usually isn't the lowest at this charge.", "LAK": -0.14}, {"member": "cell 5, site 86, Zn 53 (3 O and 1 H)", "note": "Its form is of a sort that usually isn't the lowest at this charge.", "r²SCAN": -0.04, "LAK": -0.04, "HSE06": -0.07}, {"member": "cell 6, site 94, Zn 69 (4 O and 1 H)", "note": "Its form is of a sort that usually isn't the lowest at this charge.", "r²SCAN": 0.07, "LAK": 0.08, "HSE06": 0.03}, {"member": "cell 7, site 112, Zn 49 (3 O and 1 H)", "note": "Its form is of a sort that usually isn't the lowest at this charge.", "r²SCAN": 0.24, "LAK": 0.19, "HSE06": 0.26}, {"member": "cell 7, site 76, Zn 64 (3 O and 1 H)", "note": "Its form leaves a lasting rearrangement of the film. Its form is of a sort that usually isn't the lowest at this charge.", "r²SCAN": 0.06, "LAK": 0.0, "HSE06": 0.07}]}, {"quantity": "the Zn 2p shift of the most changed metal within 4 Å at charge +1, with the hole, in eV", "methods_and_checks": ["Plane-wave PAW DFT in VASP 6.6.1, with the potentials In_d, Ga_d_GW, Zn, O and H, at 450 eV, in a periodic amorphous cell of about 72 metal atoms, made self-consistent at the one k-point (¼, ¼, ¼). Each run begins with a rough one in PBEsol, which in a charged cell gives a BRMIX warning, as it starts from neutral atoms. Every run is a single point at a structure that r²SCAN relaxed in our DFT code, in a cell that a learned potential had quenched. A defect's structure is a minimum from a search about one site. It needn't be the lowest there, nor its charge the stable one. The cell has one defect for about 100 O, and a uniform background cancels any charge. Its O are matched to the perfect film's by the least movement, which also names any vacant site, and a distance from the defect is from the nearest of that site and its H. r²SCAN and LAK are meta-GGAs, and HSE06 is a screened hybrid. A shift is a core electron's binding energy, as XPS sees it, less its element's mean in the perfect cell. An initial-state shift has no hole, and is that of the depth of r²SCAN's 1s level, for the metals too. A shift with the hole comes from the cost in total energy of taking an electron from one atom's O 1s, In 3d, Ga 2p or Zn 2p shell and out of the cell, while the valence electrons relax, without spin, and the atoms and the other core electrons are held. That cost less the 1s level's depth is set against its mean over eight O, or two atoms of that metal, drawn at random from the perfect cell, and the difference is added to the initial-state shift. A defect's cell is aligned with the perfect one on the levels of the half of the atoms that lie furthest from the defect. The atoms described are any hydroxyl's O, the nearest metal to any H on metal and, where electrons are trapped, the nearby metal or pair of metals whose spheres gain most s electrons in r²SCAN. Beside an H, those must also match the metals that hold the electrons in our DFT code. If that leaves no O or no metal, the most changed one is added, which is that within 4 Å whose 1s level the defect moves most, up or down. In, Ga and Zn count as bonded to O within 2.65, 2.35 and 2.5 Å, and to H within 2.45, 2.2 and 2.25, and H to O within 1.3. An initial-state shift can have the wrong sign beside a defect: in our first 450 or so defects, r²SCAN's hole added 0.4 to 1.0 eV at a hydroxyl, and took 0.3 to 1.0 eV from a metal with trapped electrons, 0.2 ± 0.1 from a hydride's metal and 0.1 ± 0.2 from an O beside a vacancy. Beside a charged defect that was alone, with no free carriers, the shifts would be roughly 0.2 eV higher for each positive charge and lower for each negative one, which can be 100% of them, and that isn't added. The few drawn atoms leave the zero of the shifts with a hole unsure by about 0.04 eV, or 8% of a shift of 0.5 eV. In five defects' cells, a cutoff of 600 eV or four k-points moved r²SCAN's shifts by at most 0.01 eV, or 2% of their mean size. Between gases, such shifts were within about 5% of those of PySCF with all electrons, though each metal had only two or three gases. No larger cell was tried, and no second code has repeated a film. Against hydroxyls' measured O 1s shifts in eight crystalline hydroxides and oxyhydroxides, r²SCAN's were 14% (0.16 eV) off on average, mostly too small, which passes our bar of 25%. LAK's and HSE06's were 12% off. In amorphous InGaZnO₄, ZnGa₂O₄ and ZnAl₂O₄, seven separations of O 1s from a metal's line, less the same in that metal's own oxide, were 92% (0.23 eV) off in r²SCAN, which misses that bar, though the sources themselves scatter by 0.1 to 0.3 eV. The shifts of metal–metal bonds in GaSe and InSe had the right sign and were 33% too small, but are too few for a test. No shift at a vacancy or a hydride was checked."], "members": [{"member": "cell 1, site 154, Zn 50 (4 O)", "HSE06": -0.23}, {"member": "cell 1, site 99, Zn 55 (5 O)", "r²SCAN": 0.36, "LAK": 0.39, "HSE06": 0.39}, {"member": "cell 2, site 148, Zn 61 (4 O)", "r²SCAN": 0.48, "LAK": 0.53, "HSE06": 0.49}, {"member": "cell 3, site 132, Zn 52 (4 O)", "LAK": 0.43, "HSE06": 0.42}, {"member": "cell 4, site 103, Zn 60 (4 O)", "note": "Its form leaves a lasting rearrangement of the film.", "r²SCAN": 0.46, "LAK": 0.46, "HSE06": 0.49}, {"member": "cell 4, site 155, Zn 63 (4 O)", "r²SCAN": -0.49, "LAK": -0.53, "HSE06": -0.52}, {"member": "cell 6, site 148, Zn 58 (4 O)", "note": "Its form leaves a lasting rearrangement of the film.", "r²SCAN": -0.04, "LAK": -0.02, "HSE06": -0.04}, {"member": "cell 6, site 94, Zn 52 (4 O)"}, {"member": "cell 6, site 99, Zn 49 (5 O)", "r²SCAN": 0.21, "LAK": 0.32, "HSE06": 0.2}, {"member": "cell 7, site 76, Zn 68 (5 O)", "note": "Its form lies over another that a wider search found at its site.", "HSE06": -0.2}, {"member": "cell 7, site 76, from a later search, Zn 68 (5 O)", "r²SCAN": -0.08, "LAK": -0.08, "HSE06": -0.07}]}, {"quantity": "the In 3d shift of the most changed metal within 4 Å at charge +1, with the hole, in eV", "methods_and_checks": ["Plane-wave PAW DFT in VASP 6.6.1, with the potentials In_d, Ga_d_GW, Zn, O and H, at 450 eV, in a periodic amorphous cell of about 72 metal atoms, made self-consistent at the one k-point (¼, ¼, ¼). Each run begins with a rough one in PBEsol, which in a charged cell gives a BRMIX warning, as it starts from neutral atoms. Every run is a single point at a structure that r²SCAN relaxed in our DFT code, in a cell that a learned potential had quenched. A defect's structure is a minimum from a search about one site. It needn't be the lowest there, nor its charge the stable one. The cell has one defect for about 100 O, and a uniform background cancels any charge. Its O are matched to the perfect film's by the least movement, which also names any vacant site, and a distance from the defect is from the nearest of that site and its H. r²SCAN and LAK are meta-GGAs, and HSE06 is a screened hybrid. A shift is a core electron's binding energy, as XPS sees it, less its element's mean in the perfect cell. An initial-state shift has no hole, and is that of the depth of r²SCAN's 1s level, for the metals too. A shift with the hole comes from the cost in total energy of taking an electron from one atom's O 1s, In 3d, Ga 2p or Zn 2p shell and out of the cell, while the valence electrons relax, without spin, and the atoms and the other core electrons are held. That cost less the 1s level's depth is set against its mean over eight O, or two atoms of that metal, drawn at random from the perfect cell, and the difference is added to the initial-state shift. A defect's cell is aligned with the perfect one on the levels of the half of the atoms that lie furthest from the defect. The atoms described are any hydroxyl's O, the nearest metal to any H on metal and, where electrons are trapped, the nearby metal or pair of metals whose spheres gain most s electrons in r²SCAN. Beside an H, those must also match the metals that hold the electrons in our DFT code. If that leaves no O or no metal, the most changed one is added, which is that within 4 Å whose 1s level the defect moves most, up or down. In, Ga and Zn count as bonded to O within 2.65, 2.35 and 2.5 Å, and to H within 2.45, 2.2 and 2.25, and H to O within 1.3. An initial-state shift can have the wrong sign beside a defect: in our first 450 or so defects, r²SCAN's hole added 0.4 to 1.0 eV at a hydroxyl, and took 0.3 to 1.0 eV from a metal with trapped electrons, 0.2 ± 0.1 from a hydride's metal and 0.1 ± 0.2 from an O beside a vacancy. Beside a charged defect that was alone, with no free carriers, the shifts would be roughly 0.2 eV higher for each positive charge and lower for each negative one, which can be 100% of them, and that isn't added. The few drawn atoms leave the zero of the shifts with a hole unsure by about 0.04 eV, or 8% of a shift of 0.5 eV. In five defects' cells, a cutoff of 600 eV or four k-points moved r²SCAN's shifts by at most 0.01 eV, or 2% of their mean size. Between gases, such shifts were within about 5% of those of PySCF with all electrons, though each metal had only two or three gases. No larger cell was tried, and no second code has repeated a film. Against hydroxyls' measured O 1s shifts in eight crystalline hydroxides and oxyhydroxides, r²SCAN's were 14% (0.16 eV) off on average, mostly too small, which passes our bar of 25%. LAK's and HSE06's were 12% off. In amorphous InGaZnO₄, ZnGa₂O₄ and ZnAl₂O₄, seven separations of O 1s from a metal's line, less the same in that metal's own oxide, were 92% (0.23 eV) off in r²SCAN, which misses that bar, though the sources themselves scatter by 0.1 to 0.3 eV. The shifts of metal–metal bonds in GaSe and InSe had the right sign and were 33% too small, but are too few for a test. No shift at a vacancy or a hydride was checked."], "members": [{"member": "cell 2, site 143, In 29 (5 O)", "LAK": 0.23, "HSE06": 0.25}, {"member": "cell 2, site 145, In 2 (6 O)", "r²SCAN": 0.37, "LAK": 0.4, "HSE06": 0.39}, {"member": "cell 3, site 135, In 12 (6 O)", "r²SCAN": -0.04, "LAK": -0.06, "HSE06": -0.02}, {"member": "cell 3, site 78, In 10 (5 O)", "r²SCAN": -0.02, "LAK": 0.0, "HSE06": -0.03}, {"member": "cell 3, site 82, In 11 (6 O)", "r²SCAN": -0.36, "LAK": -0.36, "HSE06": -0.35}, {"member": "cell 4, site 73, In 18 (6 O)", "r²SCAN": 0.13, "LAK": 0.13, "HSE06": 0.13}, {"member": "cell 5, site 82, In 1 (6 O)", "r²SCAN": 0.33, "LAK": 0.37, "HSE06": 0.32}, {"member": "cell 5, site 86, In 32 (6 O)", "note": "Its form leaves a lasting rearrangement of the film.", "r²SCAN": 0.24, "LAK": 0.26, "HSE06": 0.24}, {"member": "cell 6, site 90, In 2 (5 O)", "note": "Its form relaxes to another structure in HSE06.", "r²SCAN": 0.01, "LAK": 0.02, "HSE06": 0.02}, {"member": "cell 7, site 103, In 14 (5 O)", "r²SCAN": 0.04, "LAK": 0.04, "HSE06": 0.05}, {"member": "cell 7, site 147, In 23 (5 O)", "r²SCAN": 0.58, "LAK": 0.61, "HSE06": 0.63}]}, {"quantity": "the Ga 2p shift of the nearest metal to an H on metal at charge −1, with the hole, in eV", "methods_and_checks": ["Plane-wave PAW DFT in VASP 6.6.1, with the potentials In_d, Ga_d_GW, Zn, O and H, at 450 eV, in a periodic amorphous cell of about 72 metal atoms, made self-consistent at the one k-point (¼, ¼, ¼). Each run begins with a rough one in PBEsol, which in a charged cell gives a BRMIX warning, as it starts from neutral atoms. Every run is a single point at a structure that r²SCAN relaxed in our DFT code, in a cell that a learned potential had quenched. A defect's structure is a minimum from a search about one site. It needn't be the lowest there, nor its charge the stable one. The cell has one defect for about 100 O, and a uniform background cancels any charge. Its O are matched to the perfect film's by the least movement, which also names any vacant site, and a distance from the defect is from the nearest of that site and its H. r²SCAN and LAK are meta-GGAs, and HSE06 is a screened hybrid. A shift is a core electron's binding energy, as XPS sees it, less its element's mean in the perfect cell. An initial-state shift has no hole, and is that of the depth of r²SCAN's 1s level, for the metals too. A shift with the hole comes from the cost in total energy of taking an electron from one atom's O 1s, In 3d, Ga 2p or Zn 2p shell and out of the cell, while the valence electrons relax, without spin, and the atoms and the other core electrons are held. That cost less the 1s level's depth is set against its mean over eight O, or two atoms of that metal, drawn at random from the perfect cell, and the difference is added to the initial-state shift. A defect's cell is aligned with the perfect one on the levels of the half of the atoms that lie furthest from the defect. The atoms described are any hydroxyl's O, the nearest metal to any H on metal and, where electrons are trapped, the nearby metal or pair of metals whose spheres gain most s electrons in r²SCAN. Beside an H, those must also match the metals that hold the electrons in our DFT code. If that leaves no O or no metal, the most changed one is added, which is that within 4 Å whose 1s level the defect moves most, up or down. In, Ga and Zn count as bonded to O within 2.65, 2.35 and 2.5 Å, and to H within 2.45, 2.2 and 2.25, and H to O within 1.3. An initial-state shift can have the wrong sign beside a defect: in our first 450 or so defects, r²SCAN's hole added 0.4 to 1.0 eV at a hydroxyl, and took 0.3 to 1.0 eV from a metal with trapped electrons, 0.2 ± 0.1 from a hydride's metal and 0.1 ± 0.2 from an O beside a vacancy. Beside a charged defect that was alone, with no free carriers, the shifts would be roughly 0.2 eV higher for each positive charge and lower for each negative one, which can be 100% of them, and that isn't added. The few drawn atoms leave the zero of the shifts with a hole unsure by about 0.04 eV, or 8% of a shift of 0.5 eV. In five defects' cells, a cutoff of 600 eV or four k-points moved r²SCAN's shifts by at most 0.01 eV, or 2% of their mean size. Between gases, such shifts were within about 5% of those of PySCF with all electrons, though each metal had only two or three gases. No larger cell was tried, and no second code has repeated a film. Against hydroxyls' measured O 1s shifts in eight crystalline hydroxides and oxyhydroxides, r²SCAN's were 14% (0.16 eV) off on average, mostly too small, which passes our bar of 25%. LAK's and HSE06's were 12% off. In amorphous InGaZnO₄, ZnGa₂O₄ and ZnAl₂O₄, seven separations of O 1s from a metal's line, less the same in that metal's own oxide, were 92% (0.23 eV) off in r²SCAN, which misses that bar, though the sources themselves scatter by 0.1 to 0.3 eV. The shifts of metal–metal bonds in GaSe and InSe had the right sign and were 33% too small, but are too few for a test. No shift at a vacancy or a hydride was checked."], "members": [{"member": "cell 3, site 132, Ga 37 (3 O and 1 H)", "note": "Its form leaves a lasting rearrangement of the film. Its form is of a sort that usually isn't the lowest at this charge.", "r²SCAN": -0.19, "LAK": -0.17, "HSE06": -0.24}, {"member": "cell 3, site 82, Ga 43 (4 O and 1 H)", "note": "Its form is of a sort that usually isn't the lowest at this charge. Its form relaxes to another structure in HSE06.", "r²SCAN": -0.01, "LAK": 0.01, "HSE06": -0.02}, {"member": "cell 4, site 73, Ga 47 (4 O and 1 H)", "note": "Its form is of a sort that usually isn't the lowest at this charge.", "r²SCAN": 0.2, "LAK": 0.2, "HSE06": 0.21}, {"member": "cell 5, site 82, Ga 42 (3 O and 1 H)", "note": "Its form is of a sort that usually isn't the lowest at this charge.", "r²SCAN": -0.31, "LAK": -0.32, "HSE06": -0.36}, {"member": "cell 6, site 148, Ga 37 (4 O and 1 H)", "note": "Its form is of a sort that usually isn't the lowest at this charge.", "HSE06": 0.13}]}, {"quantity": "the Ga 2p shift of a metal with a share of the trapped electrons at charge −1 (with two electrons trapped on metals), with the hole, in eV", "methods_and_checks": ["Plane-wave PAW DFT in VASP 6.6.1, with the potentials In_d, Ga_d_GW, Zn, O and H, at 450 eV, in a periodic amorphous cell of about 72 metal atoms, made self-consistent at the one k-point (¼, ¼, ¼). Each run begins with a rough one in PBEsol, which in a charged cell gives a BRMIX warning, as it starts from neutral atoms. Every run is a single point at a structure that r²SCAN relaxed in our DFT code, in a cell that a learned potential had quenched. A defect's structure is a minimum from a search about one site. It needn't be the lowest there, nor its charge the stable one. The cell has one defect for about 100 O, and a uniform background cancels any charge. Its O are matched to the perfect film's by the least movement, which also names any vacant site, and a distance from the defect is from the nearest of that site and its H. r²SCAN and LAK are meta-GGAs, and HSE06 is a screened hybrid. A shift is a core electron's binding energy, as XPS sees it, less its element's mean in the perfect cell. An initial-state shift has no hole, and is that of the depth of r²SCAN's 1s level, for the metals too. A shift with the hole comes from the cost in total energy of taking an electron from one atom's O 1s, In 3d, Ga 2p or Zn 2p shell and out of the cell, while the valence electrons relax, without spin, and the atoms and the other core electrons are held. That cost less the 1s level's depth is set against its mean over eight O, or two atoms of that metal, drawn at random from the perfect cell, and the difference is added to the initial-state shift. A defect's cell is aligned with the perfect one on the levels of the half of the atoms that lie furthest from the defect. The atoms described are any hydroxyl's O, the nearest metal to any H on metal and, where electrons are trapped, the nearby metal or pair of metals whose spheres gain most s electrons in r²SCAN. Beside an H, those must also match the metals that hold the electrons in our DFT code. If that leaves no O or no metal, the most changed one is added, which is that within 4 Å whose 1s level the defect moves most, up or down. In, Ga and Zn count as bonded to O within 2.65, 2.35 and 2.5 Å, and to H within 2.45, 2.2 and 2.25, and H to O within 1.3. An initial-state shift can have the wrong sign beside a defect: in our first 450 or so defects, r²SCAN's hole added 0.4 to 1.0 eV at a hydroxyl, and took 0.3 to 1.0 eV from a metal with trapped electrons, 0.2 ± 0.1 from a hydride's metal and 0.1 ± 0.2 from an O beside a vacancy. Beside a charged defect that was alone, with no free carriers, the shifts would be roughly 0.2 eV higher for each positive charge and lower for each negative one, which can be 100% of them, and that isn't added. The few drawn atoms leave the zero of the shifts with a hole unsure by about 0.04 eV, or 8% of a shift of 0.5 eV. In five defects' cells, a cutoff of 600 eV or four k-points moved r²SCAN's shifts by at most 0.01 eV, or 2% of their mean size. Between gases, such shifts were within about 5% of those of PySCF with all electrons, though each metal had only two or three gases. No larger cell was tried, and no second code has repeated a film. Against hydroxyls' measured O 1s shifts in eight crystalline hydroxides and oxyhydroxides, r²SCAN's were 14% (0.16 eV) off on average, mostly too small, which passes our bar of 25%. LAK's and HSE06's were 12% off. In amorphous InGaZnO₄, ZnGa₂O₄ and ZnAl₂O₄, seven separations of O 1s from a metal's line, less the same in that metal's own oxide, were 92% (0.23 eV) off in r²SCAN, which misses that bar, though the sources themselves scatter by 0.1 to 0.3 eV. The shifts of metal–metal bonds in GaSe and InSe had the right sign and were 33% too small, but are too few for a test. No shift at a vacancy or a hydride was checked."], "members": [{"member": "cell 3, site 132, Ga 37 (3 O)", "note": "Its form is of a sort that in HSE06 is almost never as stable as charge +1, except in Ga-rich films with no In.", "r²SCAN": -0.5, "LAK": -0.49, "HSE06": -0.57}, {"member": "cell 4, site 103, Ga 36 (3 O)", "note": "Its form is shallow in r²SCAN, and may ionise in a larger cell. Its form is of a sort that in HSE06 is almost never as stable as charge +1, except in Ga-rich films with no In.", "r²SCAN": -0.48, "LAK": -0.56, "HSE06": -0.55}, {"member": "cell 6, site 148, Ga 40 (3 O)", "note": "Its form is shallow in r²SCAN, and may ionise in a larger cell. Its form lies over another that a wider search found at its site. Its form is of a sort that in HSE06 is almost never as stable as charge +1, except in Ga-rich films with no In.", "r²SCAN": -0.55, "LAK": -0.62, "HSE06": -0.67}, {"member": "cell 6, site 90, Ga 37 (3 O)", "note": "Its form leaves a lasting rearrangement of the film. Its form is of a sort that in HSE06 is almost never as stable as charge +1, except in Ga-rich films with no In.", "LAK": -0.29}, {"member": "cell 6, site 94, Ga 41 (3 O)", "note": "Its form is shallow in r²SCAN, and may ionise in a larger cell. Its form is of a sort that in HSE06 is almost never as stable as charge +1, except in Ga-rich films with no In.", "r²SCAN": -0.87, "LAK": -0.97, "HSE06": -0.98}, {"member": "cell 7, site 103, Ga 45 (3 O)", "note": "Its form is shallow in r²SCAN, and may ionise in a larger cell. Its form lies over another that a wider search found at its site. Its form is of a sort that in HSE06 is almost never as stable as charge +1, except in Ga-rich films with no In.", "r²SCAN": -0.76, "LAK": -0.83, "HSE06": -0.88}, {"member": "cell 7, site 112, Ga 44 (3 O)", "note": "Its form is shallow in r²SCAN, and may ionise in a larger cell. Its form lies over another that a wider search found at its site. Its form is of a sort that in HSE06 is almost never as stable as charge +1, except in Ga-rich films with no In.", "r²SCAN": -1.02, "LAK": -1.06, "HSE06": -1.17}]}, {"quantity": "the Zn 2p shift of a metal with a share of the trapped electrons at charge −1 (with two electrons trapped on metals), with the hole, in eV", "methods_and_checks": ["Plane-wave PAW DFT in VASP 6.6.1, with the potentials In_d, Ga_d_GW, Zn, O and H, at 450 eV, in a periodic amorphous cell of about 72 metal atoms, made self-consistent at the one k-point (¼, ¼, ¼). Each run begins with a rough one in PBEsol, which in a charged cell gives a BRMIX warning, as it starts from neutral atoms. Every run is a single point at a structure that r²SCAN relaxed in our DFT code, in a cell that a learned potential had quenched. A defect's structure is a minimum from a search about one site. It needn't be the lowest there, nor its charge the stable one. The cell has one defect for about 100 O, and a uniform background cancels any charge. Its O are matched to the perfect film's by the least movement, which also names any vacant site, and a distance from the defect is from the nearest of that site and its H. r²SCAN and LAK are meta-GGAs, and HSE06 is a screened hybrid. A shift is a core electron's binding energy, as XPS sees it, less its element's mean in the perfect cell. An initial-state shift has no hole, and is that of the depth of r²SCAN's 1s level, for the metals too. A shift with the hole comes from the cost in total energy of taking an electron from one atom's O 1s, In 3d, Ga 2p or Zn 2p shell and out of the cell, while the valence electrons relax, without spin, and the atoms and the other core electrons are held. That cost less the 1s level's depth is set against its mean over eight O, or two atoms of that metal, drawn at random from the perfect cell, and the difference is added to the initial-state shift. A defect's cell is aligned with the perfect one on the levels of the half of the atoms that lie furthest from the defect. The atoms described are any hydroxyl's O, the nearest metal to any H on metal and, where electrons are trapped, the nearby metal or pair of metals whose spheres gain most s electrons in r²SCAN. Beside an H, those must also match the metals that hold the electrons in our DFT code. If that leaves no O or no metal, the most changed one is added, which is that within 4 Å whose 1s level the defect moves most, up or down. In, Ga and Zn count as bonded to O within 2.65, 2.35 and 2.5 Å, and to H within 2.45, 2.2 and 2.25, and H to O within 1.3. An initial-state shift can have the wrong sign beside a defect: in our first 450 or so defects, r²SCAN's hole added 0.4 to 1.0 eV at a hydroxyl, and took 0.3 to 1.0 eV from a metal with trapped electrons, 0.2 ± 0.1 from a hydride's metal and 0.1 ± 0.2 from an O beside a vacancy. Beside a charged defect that was alone, with no free carriers, the shifts would be roughly 0.2 eV higher for each positive charge and lower for each negative one, which can be 100% of them, and that isn't added. The few drawn atoms leave the zero of the shifts with a hole unsure by about 0.04 eV, or 8% of a shift of 0.5 eV. In five defects' cells, a cutoff of 600 eV or four k-points moved r²SCAN's shifts by at most 0.01 eV, or 2% of their mean size. Between gases, such shifts were within about 5% of those of PySCF with all electrons, though each metal had only two or three gases. No larger cell was tried, and no second code has repeated a film. Against hydroxyls' measured O 1s shifts in eight crystalline hydroxides and oxyhydroxides, r²SCAN's were 14% (0.16 eV) off on average, mostly too small, which passes our bar of 25%. LAK's and HSE06's were 12% off. In amorphous InGaZnO₄, ZnGa₂O₄ and ZnAl₂O₄, seven separations of O 1s from a metal's line, less the same in that metal's own oxide, were 92% (0.23 eV) off in r²SCAN, which misses that bar, though the sources themselves scatter by 0.1 to 0.3 eV. The shifts of metal–metal bonds in GaSe and InSe had the right sign and were 33% too small, but are too few for a test. No shift at a vacancy or a hydride was checked."], "members": [{"member": "cell 3, site 132, Zn 62 (3 O)", "note": "Its form is of a sort that in HSE06 is almost never as stable as charge +1, except in Ga-rich films with no In.", "LAK": -0.21, "HSE06": -0.21}, {"member": "cell 7, site 103, Zn 62 (4 O)", "note": "Its form is shallow in r²SCAN, and may ionise in a larger cell. Its form lies over another that a wider search found at its site. Its form is of a sort that in HSE06 is almost never as stable as charge +1, except in Ga-rich films with no In.", "r²SCAN": -0.38, "HSE06": -0.48}, {"member": "cell 7, site 112, Zn 54 (3 O)", "note": "Its form is shallow in r²SCAN, and may ionise in a larger cell. Its form lies over another that a wider search found at its site. Its form is of a sort that in HSE06 is almost never as stable as charge +1, except in Ga-rich films with no In.", "r²SCAN": -0.17, "LAK": -0.26}]}]}